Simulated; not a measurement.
{"series": "A free film of tetragonal (P4₂/nmc) HfO2 with (101) faces, 5 layers of cations thick, at its crystal's own lattice, with both faces ended alike", "what_changes": "the ending", "about": "These values are gathered from the members' own records, and the series may have further members that aren't given here. A pair of members is compared in the methods that have both. The methods disagree on it if two put it in opposite orders, each by more than any stated margin, and it's otherwise too close to tell if one is within that margin. Signs are counted likewise. A percentage is null where the mean size is within the margin. Agreement between methods doesn't show that they're right.", "quantities": [{"quantity": "the film's gap, in eV", "methods_and_checks": [{"for": ["bare"], "about": "Single points, in VASP unless another code is named, on r²SCAN+rVV10 structures that the learned potential PET-MAD searched, at 0 K with static nuclei. One-shot HSE06 is HSE06's energy and levels on r²SCAN+rVV10's orbitals, without self-consistency. The crystals' ionisation energies in HSE06, one-shot or self-consistent, against 9 from photoemission on oxides and GaN: 7% off on average (our mark is 10%), and 3 are too large in size; the changes between them are 71% off (mark 50%), and 24 of 27 go the right way. This missed our marks. A search with twice the effort, from another seed, found a lower form, by over 0.02 J/m², in 0 of 40 bare films that keep their phase. The largest gain was 0.00 J/m², or 0% of their mean surface energy. The records give the forms so found, but a film with no such start may have missed as much. One-shot gaps are wider than self-consistent ones by 10% in TiO2, 32% in CeO2, and within 5% of them in our other compounds that had both."}, {"for": ["1 × (H2O taken up) on each face", "2 × (H2O taken up) on each face", "3 × (H2O taken up) on each face", "4 × (H2O taken up) on each face", "5 × (H2O taken up) on each face", "6 × (H2O taken up) on each face", "1 × (HF taken up) on each face", "4 × (HF taken up) on each face", "1 × (HCl taken up) on each face", "3 × (HCl taken up) on each face", "1 × (NH3 taken up) on each face", "3 × (NH3 taken up) on each face", "2 × (O replaced by NH) on each face", "4 × (O replaced by NH) on each face"], "about": "Single points, in VASP unless another code is named, on r²SCAN+rVV10 structures that the learned potential PET-MAD searched, at 0 K with static nuclei. One-shot HSE06 is HSE06's energy and levels on r²SCAN+rVV10's orbitals, without self-consistency. The crystals' ionisation energies in HSE06, one-shot or self-consistent, against 9 from photoemission on oxides and GaN: 7% off on average (our mark is 10%), and 3 are too large in size; the changes between them are 71% off (mark 50%), and 24 of 27 go the right way. This missed our marks. A search with twice the effort, from another seed, found a lower form, by over 0.02 J/m², in 3 of 34 films with an ending or moved ions that keep their phase. The largest gain was 0.09 J/m², or 8% of their mean surface energy. The records give the forms so found, but a film with no such start may have missed as much. With hydrogen on the faces, the levels depend on which of several nearly tied arrangements is lowest. In 33 of our first 94 watered films with several forms, those within 0.1 eV of each other differed by over 0.5 eV in the vacuum's step, and by up to 1.9 eV, or 30% of an ionisation energy. One-shot gaps are wider than self-consistent ones by 10% in TiO2, 32% in CeO2, and within 5% of them in our other compounds that had both."}, {"for": ["1 × (O replaced by 2 F) on each face", "2 × (O replaced by 2 F) on each face", "4 × (O replaced by 2 F) on each face", "1 × (O replaced by 2 Cl) on each face", "1 × (3 O replaced by 2 N) on each face", "1 × (O added as a peroxide) on each face", "4 × (O added as a peroxide) on each face"], "about": "Single points, in VASP unless another code is named, on r²SCAN+rVV10 structures that the learned potential PET-MAD searched, at 0 K with static nuclei. One-shot HSE06 is HSE06's energy and levels on r²SCAN+rVV10's orbitals, without self-consistency. The crystals' ionisation energies in HSE06, one-shot or self-consistent, against 9 from photoemission on oxides and GaN: 7% off on average (our mark is 10%), and 3 are too large in size; the changes between them are 71% off (mark 50%), and 24 of 27 go the right way. This missed our marks. A search with twice the effort, from another seed, found a lower form, by over 0.02 J/m², in 3 of 34 films with an ending or moved ions that keep their phase. The largest gain was 0.09 J/m², or 8% of their mean surface energy. The records give the forms so found, but a film with no such start may have missed as much. One-shot gaps are wider than self-consistent ones by 10% in TiO2, 32% in CeO2, and within 5% of them in our other compounds that had both."}], "members": [{"member": "bare", "note": "A film that we count as having left this phase is 0.09 J/m² lower in r²SCAN+rVV10.", "r²SCAN+rVV10": 4.77, "one-shot HSE06": 6.0}, {"member": "1 × (H2O taken up) on each face", "note": "The bare film that its change counts from is only metastable, 0.09 J/m² over one that has left the phase, in r²SCAN+rVV10.", "r²SCAN+rVV10": 4.92, "one-shot HSE06": 6.18}, {"member": "2 × (H2O taken up) on each face", "note": "A film that we count as having left this phase is 0.06 J/m² lower in r²SCAN+rVV10. The bare film that its change counts from is only metastable, 0.09 J/m² over one that has left the phase, in r²SCAN+rVV10.", "r²SCAN+rVV10": 4.84, "one-shot HSE06": 6.1}, {"member": "3 × (H2O taken up) on each face", "note": "A film that we count as having left this phase is 0.09 J/m² lower in r²SCAN+rVV10. The bare film that its change counts from is only metastable, 0.09 J/m² over one that has left the phase, in r²SCAN+rVV10.", "r²SCAN+rVV10": 5.41, "one-shot HSE06": 6.33}, {"member": "4 × (H2O taken up) on each face", "note": "A film that we count as having left this phase is 0.12 J/m² lower in r²SCAN+rVV10. Any faces with which it leaves its phase are passed over, so its faces needn't be those that it has at other thicknesses. The bare film that its change counts from is only metastable, 0.09 J/m² over one that has left the phase, in r²SCAN+rVV10. Some of its molecules are on no cation, and its levels depend on how those are turned, so they aren't compared."}, {"member": "5 × (H2O taken up) on each face", "note": "A film that we count as having left this phase is 0.13 J/m² lower in r²SCAN+rVV10. Any faces with which it leaves its phase are passed over, so its faces needn't be those that it has at other thicknesses. The bare film that its change counts from is only metastable, 0.09 J/m² over one that has left the phase, in r²SCAN+rVV10. Some of its molecules are on no cation, and its levels depend on how those are turned, so they aren't compared."}, {"member": "6 × (H2O taken up) on each face", "note": "The bare film that its change counts from is only metastable, 0.09 J/m² over one that has left the phase, in r²SCAN+rVV10. Some of its molecules are on no cation, and its levels depend on how those are turned, so they aren't compared."}, {"member": "1 × (HF taken up) on each face", "note": "The bare film that its change counts from is only metastable, 0.09 J/m² over one that has left the phase, in r²SCAN+rVV10.", "r²SCAN+rVV10": 4.95, "one-shot HSE06": 6.17}, {"member": "4 × (HF taken up) on each face", "note": "A film that we count as having left this phase is 0.04 J/m² lower in r²SCAN+rVV10. The bare film that its change counts from is only metastable, 0.09 J/m² over one that has left the phase, in r²SCAN+rVV10.", "r²SCAN+rVV10": 5.18, "one-shot HSE06": 6.4}, {"member": "1 × (HCl taken up) on each face", "note": "The bare film that its change counts from is only metastable, 0.09 J/m² over one that has left the phase, in r²SCAN+rVV10.", "r²SCAN+rVV10": 4.78, "one-shot HSE06": 5.96}, {"member": "3 × (HCl taken up) on each face", "note": "A film that we count as having left this phase is 0.14 J/m² lower in r²SCAN+rVV10. Any faces with which it leaves its phase are passed over, so its faces needn't be those that it has at other thicknesses. The bare film that its change counts from is only metastable, 0.09 J/m² over one that has left the phase, in r²SCAN+rVV10.", "r²SCAN+rVV10": 4.25, "one-shot HSE06": 5.41}, {"member": "1 × (NH3 taken up) on each face", "note": "A film that we count as having left this phase is 0.12 J/m² lower in r²SCAN+rVV10. Any faces with which it leaves its phase are passed over, so its faces needn't be those that it has at other thicknesses. The bare film that its change counts from is only metastable, 0.09 J/m² over one that has left the phase, in r²SCAN+rVV10.", "r²SCAN+rVV10": 4.76, "one-shot HSE06": 5.96}, {"member": "3 × (NH3 taken up) on each face", "note": "A film that we count as having left this phase is 0.06 J/m² lower in r²SCAN+rVV10. The bare film that its change counts from is only metastable, 0.09 J/m² over one that has left the phase, in r²SCAN+rVV10.", "r²SCAN+rVV10": 3.8, "one-shot HSE06": 4.46}, {"member": "1 × (O replaced by 2 F) on each face", "note": "A film that we count as having left this phase is 0.05 J/m² lower in r²SCAN+rVV10. The bare film that its change counts from is only metastable, 0.09 J/m² over one that has left the phase, in r²SCAN+rVV10.", "r²SCAN+rVV10": 5.04, "one-shot HSE06": 6.26}, {"member": "2 × (O replaced by 2 F) on each face", "note": "A film that we count as having left this phase is 0.07 J/m² lower in r²SCAN+rVV10. The bare film that its change counts from is only metastable, 0.09 J/m² over one that has left the phase, in r²SCAN+rVV10.", "r²SCAN+rVV10": 5.37, "one-shot HSE06": 6.61}, {"member": "4 × (O replaced by 2 F) on each face", "note": "A film that we count as having left this phase is 0.17 J/m² lower in r²SCAN+rVV10. Any faces with which it leaves its phase are passed over, so its faces needn't be those that it has at other thicknesses. It was cut through a plane of cations, which left at least one face grooved or stepped, with its outer plane only partly filled. Its layers here are equal groups of cations in order of their heights as cut, and one may span two planes. It lies on another cut of the crystal than the one that breaks the fewest bonds, on which it ended higher or left its phase. Like films may lie on either cut, and a difference between them can be mainly due to that. The bare film that its change counts from lies on another cut of the crystal, so that change includes rearranging the film from one cut to the other. The bare film that its change counts from is only metastable, 0.09 J/m² over one that has left the phase, in r²SCAN+rVV10.", "r²SCAN+rVV10": 5.36, "one-shot HSE06": 6.58}, {"member": "1 × (O replaced by 2 Cl) on each face", "note": "The bare film that its change counts from is only metastable, 0.09 J/m² over one that has left the phase, in r²SCAN+rVV10.", "r²SCAN+rVV10": 4.35, "one-shot HSE06": 5.52}, {"member": "2 × (O replaced by NH) on each face", "note": "A film that we count as having left this phase is 0.08 J/m² lower in r²SCAN+rVV10. The bare film that its change counts from is only metastable, 0.09 J/m² over one that has left the phase, in r²SCAN+rVV10.", "r²SCAN+rVV10": 4.06, "one-shot HSE06": 5.09}, {"member": "4 × (O replaced by NH) on each face", "note": "A film that we count as having left this phase is 0.10 J/m² lower in r²SCAN+rVV10. Any faces with which it leaves its phase are passed over, so its faces needn't be those that it has at other thicknesses. The bare film that its change counts from is only metastable, 0.09 J/m² over one that has left the phase, in r²SCAN+rVV10.", "r²SCAN+rVV10": 3.95, "one-shot HSE06": 4.77}, {"member": "1 × (3 O replaced by 2 N) on each face", "note": "A film that we count as having left this phase is 0.12 J/m² lower in r²SCAN+rVV10. Any faces with which it leaves its phase are passed over, so its faces needn't be those that it has at other thicknesses. The bare film that its change counts from is only metastable, 0.09 J/m² over one that has left the phase, in r²SCAN+rVV10.", "r²SCAN+rVV10": 3.75, "one-shot HSE06": 4.74}, {"member": "1 × (O added as a peroxide) on each face", "note": "The bare film that its change counts from is only metastable, 0.09 J/m² over one that has left the phase, in r²SCAN+rVV10.", "r²SCAN+rVV10": 3.75, "one-shot HSE06": 5.1}, {"member": "4 × (O added as a peroxide) on each face", "note": "A film that we count as having left this phase is 0.17 J/m² lower in r²SCAN+rVV10. Any faces with which it leaves its phase are passed over, so its faces needn't be those that it has at other thicknesses. The bare film that its change counts from is only metastable, 0.09 J/m² over one that has left the phase, in r²SCAN+rVV10.", "r²SCAN+rVV10": 3.58, "one-shot HSE06": 5.09}], "agreement": {"margin": 0.05, "one-shot HSE06 against r²SCAN+rVV10": {"on_each_member's_sign": {"agree": 19, "disagree": 0}, "on_each_pair's_order": {"agree": 152, "disagree": 5, "too_close_to_tell": 14}, "mean_difference": 1.15, "mean_absolute_difference_as_percent_of_the_mean_size": 25.2, "mean_absolute_difference_in_changes_between_members_as_percent_of_their_mean_size": 28.6}}}, {"quantity": "the crystal's ionisation energy through the film's faces, as their mean, in eV", "methods_and_checks": [{"for": ["bare"], "about": "Single points, in VASP unless another code is named, on r²SCAN+rVV10 structures that the learned potential PET-MAD searched, at 0 K with static nuclei. One-shot HSE06 is HSE06's energy and levels on r²SCAN+rVV10's orbitals, without self-consistency. The crystals' ionisation energies in HSE06, one-shot or self-consistent, against 9 from photoemission on oxides and GaN: 7% off on average (our mark is 10%), and 3 are too large in size; the changes between them are 71% off (mark 50%), and 24 of 27 go the right way. This missed our marks. A search with twice the effort, from another seed, found a lower form, by over 0.02 J/m², in 0 of 40 bare films that keep their phase. The largest gain was 0.00 J/m², or 0% of their mean surface energy. The records give the forms so found, but a film with no such start may have missed as much. One-shot gaps are wider than self-consistent ones by 10% in TiO2, 32% in CeO2, and within 5% of them in our other compounds that had both."}, {"for": ["1 × (H2O taken up) on each face", "2 × (H2O taken up) on each face", "3 × (H2O taken up) on each face", "4 × (H2O taken up) on each face", "5 × (H2O taken up) on each face", "6 × (H2O taken up) on each face", "1 × (HF taken up) on each face", "4 × (HF taken up) on each face", "1 × (HCl taken up) on each face", "3 × (HCl taken up) on each face", "1 × (NH3 taken up) on each face", "3 × (NH3 taken up) on each face", "2 × (O replaced by NH) on each face", "4 × (O replaced by NH) on each face"], "about": "Single points, in VASP unless another code is named, on r²SCAN+rVV10 structures that the learned potential PET-MAD searched, at 0 K with static nuclei. One-shot HSE06 is HSE06's energy and levels on r²SCAN+rVV10's orbitals, without self-consistency. The crystals' ionisation energies in HSE06, one-shot or self-consistent, against 9 from photoemission on oxides and GaN: 7% off on average (our mark is 10%), and 3 are too large in size; the changes between them are 71% off (mark 50%), and 24 of 27 go the right way. This missed our marks. A search with twice the effort, from another seed, found a lower form, by over 0.02 J/m², in 3 of 34 films with an ending or moved ions that keep their phase. The largest gain was 0.09 J/m², or 8% of their mean surface energy. The records give the forms so found, but a film with no such start may have missed as much. With hydrogen on the faces, the levels depend on which of several nearly tied arrangements is lowest. In 33 of our first 94 watered films with several forms, those within 0.1 eV of each other differed by over 0.5 eV in the vacuum's step, and by up to 1.9 eV, or 30% of an ionisation energy. One-shot gaps are wider than self-consistent ones by 10% in TiO2, 32% in CeO2, and within 5% of them in our other compounds that had both."}, {"for": ["1 × (O replaced by 2 F) on each face", "2 × (O replaced by 2 F) on each face", "4 × (O replaced by 2 F) on each face", "1 × (O replaced by 2 Cl) on each face", "1 × (3 O replaced by 2 N) on each face", "1 × (O added as a peroxide) on each face", "4 × (O added as a peroxide) on each face"], "about": "Single points, in VASP unless another code is named, on r²SCAN+rVV10 structures that the learned potential PET-MAD searched, at 0 K with static nuclei. One-shot HSE06 is HSE06's energy and levels on r²SCAN+rVV10's orbitals, without self-consistency. The crystals' ionisation energies in HSE06, one-shot or self-consistent, against 9 from photoemission on oxides and GaN: 7% off on average (our mark is 10%), and 3 are too large in size; the changes between them are 71% off (mark 50%), and 24 of 27 go the right way. This missed our marks. A search with twice the effort, from another seed, found a lower form, by over 0.02 J/m², in 3 of 34 films with an ending or moved ions that keep their phase. The largest gain was 0.09 J/m², or 8% of their mean surface energy. The records give the forms so found, but a film with no such start may have missed as much. One-shot gaps are wider than self-consistent ones by 10% in TiO2, 32% in CeO2, and within 5% of them in our other compounds that had both."}], "members": [{"member": "bare", "note": "A film that we count as having left this phase is 0.09 J/m² lower in r²SCAN+rVV10.", "r²SCAN+rVV10": 7.68, "one-shot HSE06": 8.38}, {"member": "1 × (H2O taken up) on each face", "note": "The bare film that its change counts from is only metastable, 0.09 J/m² over one that has left the phase, in r²SCAN+rVV10.", "r²SCAN+rVV10": 7.23, "one-shot HSE06": 7.94}, {"member": "2 × (H2O taken up) on each face", "note": "A film that we count as having left this phase is 0.06 J/m² lower in r²SCAN+rVV10. The bare film that its change counts from is only metastable, 0.09 J/m² over one that has left the phase, in r²SCAN+rVV10.", "r²SCAN+rVV10": 7.38, "one-shot HSE06": 8.08}, {"member": "3 × (H2O taken up) on each face", "note": "A film that we count as having left this phase is 0.09 J/m² lower in r²SCAN+rVV10. The bare film that its change counts from is only metastable, 0.09 J/m² over one that has left the phase, in r²SCAN+rVV10.", "r²SCAN+rVV10": 6.42, "one-shot HSE06": 7.13}, {"member": "4 × (H2O taken up) on each face", "note": "A film that we count as having left this phase is 0.12 J/m² lower in r²SCAN+rVV10. Any faces with which it leaves its phase are passed over, so its faces needn't be those that it has at other thicknesses. The bare film that its change counts from is only metastable, 0.09 J/m² over one that has left the phase, in r²SCAN+rVV10. Some of its molecules are on no cation, and its levels depend on how those are turned, so they aren't compared."}, {"member": "5 × (H2O taken up) on each face", "note": "A film that we count as having left this phase is 0.13 J/m² lower in r²SCAN+rVV10. Any faces with which it leaves its phase are passed over, so its faces needn't be those that it has at other thicknesses. The bare film that its change counts from is only metastable, 0.09 J/m² over one that has left the phase, in r²SCAN+rVV10. Some of its molecules are on no cation, and its levels depend on how those are turned, so they aren't compared."}, {"member": "6 × (H2O taken up) on each face", "note": "The bare film that its change counts from is only metastable, 0.09 J/m² over one that has left the phase, in r²SCAN+rVV10. Some of its molecules are on no cation, and its levels depend on how those are turned, so they aren't compared."}, {"member": "1 × (HF taken up) on each face", "note": "The bare film that its change counts from is only metastable, 0.09 J/m² over one that has left the phase, in r²SCAN+rVV10.", "r²SCAN+rVV10": 7.87, "one-shot HSE06": 8.58}, {"member": "4 × (HF taken up) on each face", "note": "A film that we count as having left this phase is 0.04 J/m² lower in r²SCAN+rVV10. The bare film that its change counts from is only metastable, 0.09 J/m² over one that has left the phase, in r²SCAN+rVV10.", "r²SCAN+rVV10": 6.64, "one-shot HSE06": 7.34}, {"member": "1 × (HCl taken up) on each face", "note": "The bare film that its change counts from is only metastable, 0.09 J/m² over one that has left the phase, in r²SCAN+rVV10.", "r²SCAN+rVV10": 8.13, "one-shot HSE06": 8.84}, {"member": "3 × (HCl taken up) on each face", "note": "A film that we count as having left this phase is 0.14 J/m² lower in r²SCAN+rVV10. Any faces with which it leaves its phase are passed over, so its faces needn't be those that it has at other thicknesses. The bare film that its change counts from is only metastable, 0.09 J/m² over one that has left the phase, in r²SCAN+rVV10.", "r²SCAN+rVV10": 8.93, "one-shot HSE06": 9.64}, {"member": "1 × (NH3 taken up) on each face", "note": "A film that we count as having left this phase is 0.12 J/m² lower in r²SCAN+rVV10. Any faces with which it leaves its phase are passed over, so its faces needn't be those that it has at other thicknesses. The bare film that its change counts from is only metastable, 0.09 J/m² over one that has left the phase, in r²SCAN+rVV10.", "r²SCAN+rVV10": 6.29, "one-shot HSE06": 7.0}, {"member": "3 × (NH3 taken up) on each face", "note": "A film that we count as having left this phase is 0.06 J/m² lower in r²SCAN+rVV10. The bare film that its change counts from is only metastable, 0.09 J/m² over one that has left the phase, in r²SCAN+rVV10.", "r²SCAN+rVV10": 5.22, "one-shot HSE06": 5.93}, {"member": "1 × (O replaced by 2 F) on each face", "note": "A film that we count as having left this phase is 0.05 J/m² lower in r²SCAN+rVV10. The bare film that its change counts from is only metastable, 0.09 J/m² over one that has left the phase, in r²SCAN+rVV10.", "r²SCAN+rVV10": 8.44, "one-shot HSE06": 9.15}, {"member": "2 × (O replaced by 2 F) on each face", "note": "A film that we count as having left this phase is 0.07 J/m² lower in r²SCAN+rVV10. The bare film that its change counts from is only metastable, 0.09 J/m² over one that has left the phase, in r²SCAN+rVV10.", "r²SCAN+rVV10": 9.21, "one-shot HSE06": 9.92}, {"member": "4 × (O replaced by 2 F) on each face", "note": "A film that we count as having left this phase is 0.17 J/m² lower in r²SCAN+rVV10. Any faces with which it leaves its phase are passed over, so its faces needn't be those that it has at other thicknesses. It was cut through a plane of cations, which left at least one face grooved or stepped, with its outer plane only partly filled. Its layers here are equal groups of cations in order of their heights as cut, and one may span two planes. It lies on another cut of the crystal than the one that breaks the fewest bonds, on which it ended higher or left its phase. Like films may lie on either cut, and a difference between them can be mainly due to that. The bare film that its change counts from lies on another cut of the crystal, so that change includes rearranging the film from one cut to the other. The bare film that its change counts from is only metastable, 0.09 J/m² over one that has left the phase, in r²SCAN+rVV10.", "r²SCAN+rVV10": 9.12, "one-shot HSE06": 9.83}, {"member": "1 × (O replaced by 2 Cl) on each face", "note": "The bare film that its change counts from is only metastable, 0.09 J/m² over one that has left the phase, in r²SCAN+rVV10.", "r²SCAN+rVV10": 8.69, "one-shot HSE06": 9.4}, {"member": "2 × (O replaced by NH) on each face", "note": "A film that we count as having left this phase is 0.08 J/m² lower in r²SCAN+rVV10. The bare film that its change counts from is only metastable, 0.09 J/m² over one that has left the phase, in r²SCAN+rVV10.", "r²SCAN+rVV10": 6.7, "one-shot HSE06": 7.41}, {"member": "4 × (O replaced by NH) on each face", "note": "A film that we count as having left this phase is 0.10 J/m² lower in r²SCAN+rVV10. Any faces with which it leaves its phase are passed over, so its faces needn't be those that it has at other thicknesses. The bare film that its change counts from is only metastable, 0.09 J/m² over one that has left the phase, in r²SCAN+rVV10.", "r²SCAN+rVV10": 6.04, "one-shot HSE06": 6.75}, {"member": "1 × (3 O replaced by 2 N) on each face", "note": "A film that we count as having left this phase is 0.12 J/m² lower in r²SCAN+rVV10. Any faces with which it leaves its phase are passed over, so its faces needn't be those that it has at other thicknesses. The bare film that its change counts from is only metastable, 0.09 J/m² over one that has left the phase, in r²SCAN+rVV10.", "r²SCAN+rVV10": 7.65, "one-shot HSE06": 8.36}, {"member": "1 × (O added as a peroxide) on each face", "note": "The bare film that its change counts from is only metastable, 0.09 J/m² over one that has left the phase, in r²SCAN+rVV10.", "r²SCAN+rVV10": 8.28, "one-shot HSE06": 8.98}, {"member": "4 × (O added as a peroxide) on each face", "note": "A film that we count as having left this phase is 0.17 J/m² lower in r²SCAN+rVV10. Any faces with which it leaves its phase are passed over, so its faces needn't be those that it has at other thicknesses. The bare film that its change counts from is only metastable, 0.09 J/m² over one that has left the phase, in r²SCAN+rVV10.", "r²SCAN+rVV10": 8.21, "one-shot HSE06": 8.92}], "agreement": {"margin": 0.05, "one-shot HSE06 against r²SCAN+rVV10": {"on_each_member's_sign": {"agree": 19, "disagree": 0}, "on_each_pair's_order": {"agree": 170, "disagree": 0, "too_close_to_tell": 1}, "mean_difference": 0.708, "mean_absolute_difference_as_percent_of_the_mean_size": 9.3, "mean_absolute_difference_in_changes_between_members_as_percent_of_their_mean_size": 0.3}}}, {"quantity": "the mean surface stress, in N/m", "methods_and_checks": [{"for": ["bare"], "about": "Single points, in VASP unless another code is named, on r²SCAN+rVV10 structures that the learned potential PET-MAD searched, at 0 K with static nuclei. One-shot HSE06 is HSE06's energy and levels on r²SCAN+rVV10's orbitals, without self-consistency. It hasn't been checked against measurements. A search with twice the effort, from another seed, found a lower form, by over 0.02 J/m², in 0 of 40 bare films that keep their phase. The largest gain was 0.00 J/m², or 0% of their mean surface energy. The records give the forms so found, but a film with no such start may have missed as much."}, {"for": ["1 × (H2O taken up) on each face", "2 × (H2O taken up) on each face", "3 × (H2O taken up) on each face", "4 × (H2O taken up) on each face", "5 × (H2O taken up) on each face", "6 × (H2O taken up) on each face", "1 × (HF taken up) on each face", "4 × (HF taken up) on each face", "1 × (HCl taken up) on each face", "3 × (HCl taken up) on each face", "1 × (NH3 taken up) on each face", "3 × (NH3 taken up) on each face", "1 × (O replaced by 2 F) on each face", "2 × (O replaced by 2 F) on each face", "4 × (O replaced by 2 F) on each face", "1 × (O replaced by 2 Cl) on each face", "2 × (O replaced by NH) on each face", "4 × (O replaced by NH) on each face", "1 × (3 O replaced by 2 N) on each face", "1 × (O added as a peroxide) on each face", "4 × (O added as a peroxide) on each face"], "about": "Single points, in VASP unless another code is named, on r²SCAN+rVV10 structures that the learned potential PET-MAD searched, at 0 K with static nuclei. One-shot HSE06 is HSE06's energy and levels on r²SCAN+rVV10's orbitals, without self-consistency. It hasn't been checked against measurements. A search with twice the effort, from another seed, found a lower form, by over 0.02 J/m², in 3 of 34 films with an ending or moved ions that keep their phase. The largest gain was 0.09 J/m², or 8% of their mean surface energy. The records give the forms so found, but a film with no such start may have missed as much."}], "members": [{"member": "bare", "note": "A film that we count as having left this phase is 0.09 J/m² lower in r²SCAN+rVV10.", "r²SCAN+rVV10": 5.72}, {"member": "1 × (H2O taken up) on each face", "note": "The bare film that its change counts from is only metastable, 0.09 J/m² over one that has left the phase, in r²SCAN+rVV10.", "r²SCAN+rVV10": 2.85}, {"member": "2 × (H2O taken up) on each face", "note": "A film that we count as having left this phase is 0.06 J/m² lower in r²SCAN+rVV10. The bare film that its change counts from is only metastable, 0.09 J/m² over one that has left the phase, in r²SCAN+rVV10.", "r²SCAN+rVV10": -0.57}, {"member": "3 × (H2O taken up) on each face", "note": "A film that we count as having left this phase is 0.09 J/m² lower in r²SCAN+rVV10. The bare film that its change counts from is only metastable, 0.09 J/m² over one that has left the phase, in r²SCAN+rVV10.", "r²SCAN+rVV10": 1.35}, {"member": "4 × (H2O taken up) on each face", "note": "A film that we count as having left this phase is 0.12 J/m² lower in r²SCAN+rVV10. Any faces with which it leaves its phase are passed over, so its faces needn't be those that it has at other thicknesses. The bare film that its change counts from is only metastable, 0.09 J/m² over one that has left the phase, in r²SCAN+rVV10. Some of its molecules are on no cation, and its levels depend on how those are turned, so they aren't compared.", "r²SCAN+rVV10": -1.66}, {"member": "5 × (H2O taken up) on each face", "note": "A film that we count as having left this phase is 0.13 J/m² lower in r²SCAN+rVV10. Any faces with which it leaves its phase are passed over, so its faces needn't be those that it has at other thicknesses. The bare film that its change counts from is only metastable, 0.09 J/m² over one that has left the phase, in r²SCAN+rVV10. Some of its molecules are on no cation, and its levels depend on how those are turned, so they aren't compared.", "r²SCAN+rVV10": -1.56}, {"member": "6 × (H2O taken up) on each face", "note": "The bare film that its change counts from is only metastable, 0.09 J/m² over one that has left the phase, in r²SCAN+rVV10. Some of its molecules are on no cation, and its levels depend on how those are turned, so they aren't compared.", "r²SCAN+rVV10": 0.23}, {"member": "1 × (HF taken up) on each face", "note": "The bare film that its change counts from is only metastable, 0.09 J/m² over one that has left the phase, in r²SCAN+rVV10.", "r²SCAN+rVV10": 2.86}, {"member": "4 × (HF taken up) on each face", "note": "A film that we count as having left this phase is 0.04 J/m² lower in r²SCAN+rVV10. The bare film that its change counts from is only metastable, 0.09 J/m² over one that has left the phase, in r²SCAN+rVV10.", "r²SCAN+rVV10": -1.15}, {"member": "1 × (HCl taken up) on each face", "note": "The bare film that its change counts from is only metastable, 0.09 J/m² over one that has left the phase, in r²SCAN+rVV10.", "r²SCAN+rVV10": 3.08}, {"member": "3 × (HCl taken up) on each face", "note": "A film that we count as having left this phase is 0.14 J/m² lower in r²SCAN+rVV10. Any faces with which it leaves its phase are passed over, so its faces needn't be those that it has at other thicknesses. The bare film that its change counts from is only metastable, 0.09 J/m² over one that has left the phase, in r²SCAN+rVV10.", "r²SCAN+rVV10": -2.05}, {"member": "1 × (NH3 taken up) on each face", "note": "A film that we count as having left this phase is 0.12 J/m² lower in r²SCAN+rVV10. Any faces with which it leaves its phase are passed over, so its faces needn't be those that it has at other thicknesses. The bare film that its change counts from is only metastable, 0.09 J/m² over one that has left the phase, in r²SCAN+rVV10.", "r²SCAN+rVV10": 2.57}, {"member": "3 × (NH3 taken up) on each face", "note": "A film that we count as having left this phase is 0.06 J/m² lower in r²SCAN+rVV10. The bare film that its change counts from is only metastable, 0.09 J/m² over one that has left the phase, in r²SCAN+rVV10.", "r²SCAN+rVV10": -0.84}, {"member": "1 × (O replaced by 2 F) on each face", "note": "A film that we count as having left this phase is 0.05 J/m² lower in r²SCAN+rVV10. The bare film that its change counts from is only metastable, 0.09 J/m² over one that has left the phase, in r²SCAN+rVV10.", "r²SCAN+rVV10": 3.28}, {"member": "2 × (O replaced by 2 F) on each face", "note": "A film that we count as having left this phase is 0.07 J/m² lower in r²SCAN+rVV10. The bare film that its change counts from is only metastable, 0.09 J/m² over one that has left the phase, in r²SCAN+rVV10.", "r²SCAN+rVV10": 2.3}, {"member": "4 × (O replaced by 2 F) on each face", "note": "A film that we count as having left this phase is 0.17 J/m² lower in r²SCAN+rVV10. Any faces with which it leaves its phase are passed over, so its faces needn't be those that it has at other thicknesses. It was cut through a plane of cations, which left at least one face grooved or stepped, with its outer plane only partly filled. Its layers here are equal groups of cations in order of their heights as cut, and one may span two planes. It lies on another cut of the crystal than the one that breaks the fewest bonds, on which it ended higher or left its phase. Like films may lie on either cut, and a difference between them can be mainly due to that. The bare film that its change counts from lies on another cut of the crystal, so that change includes rearranging the film from one cut to the other. The bare film that its change counts from is only metastable, 0.09 J/m² over one that has left the phase, in r²SCAN+rVV10.", "r²SCAN+rVV10": -2.43}, {"member": "1 × (O replaced by 2 Cl) on each face", "note": "The bare film that its change counts from is only metastable, 0.09 J/m² over one that has left the phase, in r²SCAN+rVV10.", "r²SCAN+rVV10": 2.32}, {"member": "2 × (O replaced by NH) on each face", "note": "A film that we count as having left this phase is 0.08 J/m² lower in r²SCAN+rVV10. The bare film that its change counts from is only metastable, 0.09 J/m² over one that has left the phase, in r²SCAN+rVV10.", "r²SCAN+rVV10": 5.61}, {"member": "4 × (O replaced by NH) on each face", "note": "A film that we count as having left this phase is 0.10 J/m² lower in r²SCAN+rVV10. Any faces with which it leaves its phase are passed over, so its faces needn't be those that it has at other thicknesses. The bare film that its change counts from is only metastable, 0.09 J/m² over one that has left the phase, in r²SCAN+rVV10.", "r²SCAN+rVV10": 5.45}, {"member": "1 × (3 O replaced by 2 N) on each face", "note": "A film that we count as having left this phase is 0.12 J/m² lower in r²SCAN+rVV10. Any faces with which it leaves its phase are passed over, so its faces needn't be those that it has at other thicknesses. The bare film that its change counts from is only metastable, 0.09 J/m² over one that has left the phase, in r²SCAN+rVV10.", "r²SCAN+rVV10": 5.06}, {"member": "1 × (O added as a peroxide) on each face", "note": "The bare film that its change counts from is only metastable, 0.09 J/m² over one that has left the phase, in r²SCAN+rVV10.", "r²SCAN+rVV10": 3.51}, {"member": "4 × (O added as a peroxide) on each face", "note": "A film that we count as having left this phase is 0.17 J/m² lower in r²SCAN+rVV10. Any faces with which it leaves its phase are passed over, so its faces needn't be those that it has at other thicknesses. The bare film that its change counts from is only metastable, 0.09 J/m² over one that has left the phase, in r²SCAN+rVV10.", "r²SCAN+rVV10": 1.14}]}, {"quantity": "the mean surface energy of its two faces, against free H2O at 0 K, in J/m²", "methods_and_checks": ["Single points, in VASP unless another code is named, on r²SCAN+rVV10 structures that the learned potential PET-MAD searched, at 0 K with static nuclei. One-shot HSE06 is HSE06's energy and levels on r²SCAN+rVV10's orbitals, without self-consistency. r²SCAN+rVV10's adsorption energies of water, with no vibrations, against 10 heats measured on oxides' powders: 39% off on average (our mark is 25%), and 10 are too large in size; the changes between them are 59% off (mark 50%), and 26 of 33 go the right way. This missed our marks. r²SCAN+rVV10's adsorption energies of water and ammonia, with no vibrations, against 6 from thermal desorption off single faces of TiO2 and MgO: 24% off on average (our mark is 25%), and 5 are too large in size; the changes between them are 40% off (mark 50%), and 6 of 6 go the right way. This met our marks. r²SCAN+rVV10's surface energies with water, against 7 measured on powders: 62% off on average (our mark is 25%), and 0 are too large in size; the changes between them are 92% off (mark 50%), and 13 of 17 go the right way. This missed our marks. A search with twice the effort, from another seed, found a lower form, by over 0.02 J/m², in 3 of 34 films with an ending or moved ions that keep their phase. The largest gain was 0.09 J/m², or 8% of their mean surface energy. The records give the forms so found, but a film with no such start may have missed as much."], "members": [{"member": "1 × (H2O taken up) on each face", "note": "The bare film that its change counts from is only metastable, 0.09 J/m² over one that has left the phase, in r²SCAN+rVV10.", "r²SCAN+rVV10": 0.883, "r²SCAN": 0.679, "PBEsol": 0.624, "LDA": 0.724, "one-shot HSE06": 0.607}, {"member": "2 × (H2O taken up) on each face", "note": "A film that we count as having left this phase is 0.06 J/m² lower in r²SCAN+rVV10. The bare film that its change counts from is only metastable, 0.09 J/m² over one that has left the phase, in r²SCAN+rVV10.", "r²SCAN+rVV10": 0.407, "r²SCAN": 0.252, "PBEsol": 0.188, "LDA": 0.129, "one-shot HSE06": 0.231}, {"member": "3 × (H2O taken up) on each face", "note": "A film that we count as having left this phase is 0.09 J/m² lower in r²SCAN+rVV10. The bare film that its change counts from is only metastable, 0.09 J/m² over one that has left the phase, in r²SCAN+rVV10.", "r²SCAN+rVV10": 0.032, "r²SCAN": -0.084, "PBEsol": -0.085, "LDA": -0.22, "one-shot HSE06": -0.026}, {"member": "4 × (H2O taken up) on each face", "note": "A film that we count as having left this phase is 0.12 J/m² lower in r²SCAN+rVV10. Any faces with which it leaves its phase are passed over, so its faces needn't be those that it has at other thicknesses. The bare film that its change counts from is only metastable, 0.09 J/m² over one that has left the phase, in r²SCAN+rVV10. Some of its molecules are on no cation, and its levels depend on how those are turned, so they aren't compared.", "r²SCAN+rVV10": -0.321, "r²SCAN": -0.383, "PBEsol": -0.467, "LDA": -0.778, "one-shot HSE06": -0.298}, {"member": "5 × (H2O taken up) on each face", "note": "A film that we count as having left this phase is 0.13 J/m² lower in r²SCAN+rVV10. Any faces with which it leaves its phase are passed over, so its faces needn't be those that it has at other thicknesses. The bare film that its change counts from is only metastable, 0.09 J/m² over one that has left the phase, in r²SCAN+rVV10. Some of its molecules are on no cation, and its levels depend on how those are turned, so they aren't compared.", "r²SCAN+rVV10": -0.574, "r²SCAN": -0.569, "PBEsol": -0.628, "LDA": -1.09, "one-shot HSE06": -0.379}, {"member": "6 × (H2O taken up) on each face", "note": "The bare film that its change counts from is only metastable, 0.09 J/m² over one that has left the phase, in r²SCAN+rVV10. Some of its molecules are on no cation, and its levels depend on how those are turned, so they aren't compared.", "r²SCAN+rVV10": -0.862, "r²SCAN": -0.82, "PBEsol": -0.919, "LDA": -1.473, "one-shot HSE06": -0.592}], "agreement": {"margin": 0.02, "all methods": {"on_each_member's_sign": {"agree": 5, "disagree": 1}, "on_each_pair's_order": {"agree": 15, "disagree": 0}}, "r²SCAN against r²SCAN+rVV10": {"on_each_member's_sign": {"agree": 5, "disagree": 1}, "on_each_pair's_order": {"agree": 15, "disagree": 0}, "mean_difference": -0.0817, "mean_absolute_difference_as_percent_of_the_mean_size": 19.0, "mean_absolute_difference_in_changes_between_members_as_percent_of_their_mean_size": 14.7}, "PBEsol against r²SCAN+rVV10": {"on_each_member's_sign": {"agree": 5, "disagree": 1}, "on_each_pair's_order": {"agree": 15, "disagree": 0}, "mean_difference": -0.142, "mean_absolute_difference_as_percent_of_the_mean_size": 27.7, "mean_absolute_difference_in_changes_between_members_as_percent_of_their_mean_size": 12.8}, "LDA against r²SCAN+rVV10": {"on_each_member's_sign": {"agree": 5, "disagree": 1}, "on_each_pair's_order": {"agree": 15, "disagree": 0}, "mean_difference": -0.379, "mean_absolute_difference_as_percent_of_the_mean_size": 73.8, "mean_absolute_difference_in_changes_between_members_as_percent_of_their_mean_size": 26.9}, "one-shot HSE06 against r²SCAN+rVV10": {"on_each_member's_sign": {"agree": 5, "disagree": 1}, "on_each_pair's_order": {"agree": 15, "disagree": 0}, "mean_difference": -0.00367, "mean_absolute_difference_as_percent_of_the_mean_size": 32.4, "mean_absolute_difference_in_changes_between_members_as_percent_of_their_mean_size": 32.6}}}, {"quantity": "the film's energy over the compound's usual crystal, against free H2O at 0 K, in meV per cation", "methods_and_checks": ["Single points, in VASP unless another code is named, on r²SCAN+rVV10 structures that the learned potential PET-MAD searched, at 0 K with static nuclei. One-shot HSE06 is HSE06's energy and levels on r²SCAN+rVV10's orbitals, without self-consistency. r²SCAN+rVV10's adsorption energies of water, with no vibrations, against 10 heats measured on oxides' powders: 39% off on average (our mark is 25%), and 10 are too large in size; the changes between them are 59% off (mark 50%), and 26 of 33 go the right way. This missed our marks. r²SCAN+rVV10's adsorption energies of water and ammonia, with no vibrations, against 6 from thermal desorption off single faces of TiO2 and MgO: 24% off on average (our mark is 25%), and 5 are too large in size; the changes between them are 40% off (mark 50%), and 6 of 6 go the right way. This met our marks. r²SCAN+rVV10's surface energies with water, against 7 measured on powders: 62% off on average (our mark is 25%), and 0 are too large in size; the changes between them are 92% off (mark 50%), and 13 of 17 go the right way. This missed our marks. A search with twice the effort, from another seed, found a lower form, by over 0.02 J/m², in 3 of 34 films with an ending or moved ions that keep their phase. The largest gain was 0.09 J/m², or 8% of their mean surface energy. The records give the forms so found, but a film with no such start may have missed as much."], "members": [{"member": "1 × (H2O taken up) on each face", "note": "The bare film that its change counts from is only metastable, 0.09 J/m² over one that has left the phase, in r²SCAN+rVV10.", "r²SCAN+rVV10": 374.1, "r²SCAN": 337.1, "PBEsol": 308.8, "LDA": 316.6, "one-shot HSE06": 324.7}, {"member": "2 × (H2O taken up) on each face", "note": "A film that we count as having left this phase is 0.06 J/m² lower in r²SCAN+rVV10. The bare film that its change counts from is only metastable, 0.09 J/m² over one that has left the phase, in r²SCAN+rVV10.", "r²SCAN+rVV10": 241.4, "r²SCAN": 217.7, "PBEsol": 187.3, "LDA": 150.6, "one-shot HSE06": 220.0}, {"member": "3 × (H2O taken up) on each face", "note": "A film that we count as having left this phase is 0.09 J/m² lower in r²SCAN+rVV10. The bare film that its change counts from is only metastable, 0.09 J/m² over one that has left the phase, in r²SCAN+rVV10.", "r²SCAN+rVV10": 136.6, "r²SCAN": 124.0, "PBEsol": 111.0, "LDA": 53.3, "one-shot HSE06": 148.3}, {"member": "4 × (H2O taken up) on each face", "note": "A film that we count as having left this phase is 0.12 J/m² lower in r²SCAN+rVV10. Any faces with which it leaves its phase are passed over, so its faces needn't be those that it has at other thicknesses. The bare film that its change counts from is only metastable, 0.09 J/m² over one that has left the phase, in r²SCAN+rVV10. Some of its molecules are on no cation, and its levels depend on how those are turned, so they aren't compared.", "r²SCAN+rVV10": 38.1, "r²SCAN": 40.7, "PBEsol": 4.5, "LDA": -102.5, "one-shot HSE06": 72.4}, {"member": "5 × (H2O taken up) on each face", "note": "A film that we count as having left this phase is 0.13 J/m² lower in r²SCAN+rVV10. Any faces with which it leaves its phase are passed over, so its faces needn't be those that it has at other thicknesses. The bare film that its change counts from is only metastable, 0.09 J/m² over one that has left the phase, in r²SCAN+rVV10. Some of its molecules are on no cation, and its levels depend on how those are turned, so they aren't compared.", "r²SCAN+rVV10": -32.4, "r²SCAN": -11.2, "PBEsol": -40.3, "LDA": -189.6, "one-shot HSE06": 49.8}, {"member": "6 × (H2O taken up) on each face", "note": "The bare film that its change counts from is only metastable, 0.09 J/m² over one that has left the phase, in r²SCAN+rVV10. Some of its molecules are on no cation, and its levels depend on how those are turned, so they aren't compared.", "r²SCAN+rVV10": -112.8, "r²SCAN": -81.3, "PBEsol": -121.6, "LDA": -296.4, "one-shot HSE06": -9.7}], "agreement": {"margin": 3.0, "all methods": {"on_each_member's_sign": {"agree": 4, "disagree": 2}, "on_each_pair's_order": {"agree": 15, "disagree": 0}}, "r²SCAN against r²SCAN+rVV10": {"on_each_member's_sign": {"agree": 6, "disagree": 0}, "on_each_pair's_order": {"agree": 15, "disagree": 0}, "mean_difference": -3.0, "mean_absolute_difference_as_percent_of_the_mean_size": 13.7, "mean_absolute_difference_in_changes_between_members_as_percent_of_their_mean_size": 14.7}, "PBEsol against r²SCAN+rVV10": {"on_each_member's_sign": {"agree": 6, "disagree": 0}, "on_each_pair's_order": {"agree": 15, "disagree": 0}, "mean_difference": -32.6, "mean_absolute_difference_as_percent_of_the_mean_size": 20.9, "mean_absolute_difference_in_changes_between_members_as_percent_of_their_mean_size": 12.8}, "LDA against r²SCAN+rVV10": {"on_each_member's_sign": {"agree": 5, "disagree": 1}, "on_each_pair's_order": {"agree": 15, "disagree": 0}, "mean_difference": -119.0, "mean_absolute_difference_as_percent_of_the_mean_size": 76.2, "mean_absolute_difference_in_changes_between_members_as_percent_of_their_mean_size": 26.9}, "one-shot HSE06 against r²SCAN+rVV10": {"on_each_member's_sign": {"agree": 5, "disagree": 1}, "on_each_pair's_order": {"agree": 15, "disagree": 0}, "mean_difference": 26.7, "mean_absolute_difference_as_percent_of_the_mean_size": 32.3, "mean_absolute_difference_in_changes_between_members_as_percent_of_their_mean_size": 32.7}}}, {"quantity": "the energy of the change from the bare film, against free H2O at 0 K, in eV for each (H2O taken up)", "methods_and_checks": ["Single points, in VASP unless another code is named, on r²SCAN+rVV10 structures that the learned potential PET-MAD searched, at 0 K with static nuclei. One-shot HSE06 is HSE06's energy and levels on r²SCAN+rVV10's orbitals, without self-consistency. r²SCAN+rVV10's adsorption energies of water, with no vibrations, against 10 heats measured on oxides' powders: 39% off on average (our mark is 25%), and 10 are too large in size; the changes between them are 59% off (mark 50%), and 26 of 33 go the right way. This missed our marks. r²SCAN+rVV10's adsorption energies of water and ammonia, with no vibrations, against 6 from thermal desorption off single faces of TiO2 and MgO: 24% off on average (our mark is 25%), and 5 are too large in size; the changes between them are 40% off (mark 50%), and 6 of 6 go the right way. This met our marks. r²SCAN+rVV10's surface energies with water, against 7 measured on powders: 62% off on average (our mark is 25%), and 0 are too large in size; the changes between them are 92% off (mark 50%), and 13 of 17 go the right way. This missed our marks. A search with twice the effort, from another seed, found a lower form, by over 0.02 J/m², in 3 of 34 films with an ending or moved ions that keep their phase. The largest gain was 0.09 J/m², or 8% of their mean surface energy. The records give the forms so found, but a film with no such start may have missed as much."], "members": [{"member": "1 × (H2O taken up) on each face", "note": "The bare film that its change counts from is only metastable, 0.09 J/m² over one that has left the phase, in r²SCAN+rVV10.", "r²SCAN+rVV10": -1.881, "r²SCAN": -1.775, "PBEsol": -1.725, "LDA": -2.101, "one-shot HSE06": -1.664}, {"member": "2 × (H2O taken up) on each face", "note": "A film that we count as having left this phase is 0.06 J/m² lower in r²SCAN+rVV10. The bare film that its change counts from is only metastable, 0.09 J/m² over one that has left the phase, in r²SCAN+rVV10.", "r²SCAN+rVV10": -1.604, "r²SCAN": -1.484, "PBEsol": -1.47, "LDA": -1.881, "one-shot HSE06": -1.355}, {"member": "3 × (H2O taken up) on each face", "note": "A film that we count as having left this phase is 0.09 J/m² lower in r²SCAN+rVV10. The bare film that its change counts from is only metastable, 0.09 J/m² over one that has left the phase, in r²SCAN+rVV10.", "r²SCAN+rVV10": -1.419, "r²SCAN": -1.302, "PBEsol": -1.234, "LDA": -1.578, "one-shot HSE06": -1.142}, {"member": "4 × (H2O taken up) on each face", "note": "A film that we count as having left this phase is 0.12 J/m² lower in r²SCAN+rVV10. Any faces with which it leaves its phase are passed over, so its faces needn't be those that it has at other thicknesses. The bare film that its change counts from is only metastable, 0.09 J/m² over one that has left the phase, in r²SCAN+rVV10. Some of its molecules are on no cation, and its levels depend on how those are turned, so they aren't compared.", "r²SCAN+rVV10": -1.31, "r²SCAN": -1.185, "PBEsol": -1.192, "LDA": -1.573, "one-shot HSE06": -1.047}, {"member": "5 × (H2O taken up) on each face", "note": "A film that we count as having left this phase is 0.13 J/m² lower in r²SCAN+rVV10. Any faces with which it leaves its phase are passed over, so its faces needn't be those that it has at other thicknesses. The bare film that its change counts from is only metastable, 0.09 J/m² over one that has left the phase, in r²SCAN+rVV10. Some of its molecules are on no cation, and its levels depend on how those are turned, so they aren't compared.", "r²SCAN+rVV10": -1.189, "r²SCAN": -1.052, "PBEsol": -1.043, "LDA": -1.433, "one-shot HSE06": -0.883}, {"member": "6 × (H2O taken up) on each face", "note": "The bare film that its change counts from is only metastable, 0.09 J/m² over one that has left the phase, in r²SCAN+rVV10. Some of its molecules are on no cation, and its levels depend on how those are turned, so they aren't compared.", "r²SCAN+rVV10": -1.125, "r²SCAN": -0.993, "PBEsol": -1.005, "LDA": -1.372, "one-shot HSE06": -0.835}], "agreement": {"margin": 0.03, "all methods": {"on_each_member's_sign": {"agree": 6, "disagree": 0}, "on_each_pair's_order": {"agree": 14, "disagree": 0, "too_close_to_tell": 1}}, "r²SCAN against r²SCAN+rVV10": {"on_each_member's_sign": {"agree": 6, "disagree": 0}, "on_each_pair's_order": {"agree": 15, "disagree": 0}, "mean_difference": 0.123, "mean_absolute_difference_as_percent_of_the_mean_size": 8.6, "mean_absolute_difference_in_changes_between_members_as_percent_of_their_mean_size": 4.0}, "PBEsol against r²SCAN+rVV10": {"on_each_member's_sign": {"agree": 6, "disagree": 0}, "on_each_pair's_order": {"agree": 15, "disagree": 0}, "mean_difference": 0.143, "mean_absolute_difference_as_percent_of_the_mean_size": 10.1, "mean_absolute_difference_in_changes_between_members_as_percent_of_their_mean_size": 8.9}, "LDA against r²SCAN+rVV10": {"on_each_member's_sign": {"agree": 6, "disagree": 0}, "on_each_pair's_order": {"agree": 14, "disagree": 0, "too_close_to_tell": 1}, "mean_difference": -0.235, "mean_absolute_difference_as_percent_of_the_mean_size": 16.5, "mean_absolute_difference_in_changes_between_members_as_percent_of_their_mean_size": 14.1}, "one-shot HSE06 against r²SCAN+rVV10": {"on_each_member's_sign": {"agree": 6, "disagree": 0}, "on_each_pair's_order": {"agree": 15, "disagree": 0}, "mean_difference": 0.267, "mean_absolute_difference_as_percent_of_the_mean_size": 18.8, "mean_absolute_difference_in_changes_between_members_as_percent_of_their_mean_size": 11.3}}}, {"quantity": "the mean surface energy of its two faces, against free HF at 0 K, in J/m²", "methods_and_checks": ["Single points, in VASP unless another code is named, on r²SCAN+rVV10 structures that the learned potential PET-MAD searched, at 0 K with static nuclei. One-shot HSE06 is HSE06's energy and levels on r²SCAN+rVV10's orbitals, without self-consistency. It hasn't been checked against measurements. A search with twice the effort, from another seed, found a lower form, by over 0.02 J/m², in 3 of 34 films with an ending or moved ions that keep their phase. The largest gain was 0.09 J/m², or 8% of their mean surface energy. The records give the forms so found, but a film with no such start may have missed as much."], "members": [{"member": "1 × (HF taken up) on each face", "note": "The bare film that its change counts from is only metastable, 0.09 J/m² over one that has left the phase, in r²SCAN+rVV10.", "r²SCAN+rVV10": 0.668, "r²SCAN": 0.457, "PBEsol": 0.43, "LDA": 0.542, "one-shot HSE06": 0.389}, {"member": "4 × (HF taken up) on each face", "note": "A film that we count as having left this phase is 0.04 J/m² lower in r²SCAN+rVV10. The bare film that its change counts from is only metastable, 0.09 J/m² over one that has left the phase, in r²SCAN+rVV10.", "r²SCAN+rVV10": -0.953, "r²SCAN": -1.056, "PBEsol": -0.923, "LDA": -1.15, "one-shot HSE06": -0.913}], "agreement": {"margin": 0.02, "all methods": {"on_each_member's_sign": {"agree": 2, "disagree": 0}, "on_each_pair's_order": {"agree": 1, "disagree": 0}}, "r²SCAN against r²SCAN+rVV10": {"on_each_member's_sign": {"agree": 2, "disagree": 0}, "on_each_pair's_order": {"agree": 1, "disagree": 0}, "mean_difference": -0.157, "mean_absolute_difference_as_percent_of_the_mean_size": 19.4, "mean_absolute_difference_in_changes_between_members_as_percent_of_their_mean_size": 6.7}, "PBEsol against r²SCAN+rVV10": {"on_each_member's_sign": {"agree": 2, "disagree": 0}, "on_each_pair's_order": {"agree": 1, "disagree": 0}, "mean_difference": -0.104, "mean_absolute_difference_as_percent_of_the_mean_size": 16.5, "mean_absolute_difference_in_changes_between_members_as_percent_of_their_mean_size": 16.5}, "LDA against r²SCAN+rVV10": {"on_each_member's_sign": {"agree": 2, "disagree": 0}, "on_each_pair's_order": {"agree": 1, "disagree": 0}, "mean_difference": -0.161, "mean_absolute_difference_as_percent_of_the_mean_size": 19.9, "mean_absolute_difference_in_changes_between_members_as_percent_of_their_mean_size": 4.4}, "one-shot HSE06 against r²SCAN+rVV10": {"on_each_member's_sign": {"agree": 2, "disagree": 0}, "on_each_pair's_order": {"agree": 1, "disagree": 0}, "mean_difference": -0.12, "mean_absolute_difference_as_percent_of_the_mean_size": 19.7, "mean_absolute_difference_in_changes_between_members_as_percent_of_their_mean_size": 19.7}}}, {"quantity": "the film's energy over the compound's usual crystal, against free HF at 0 K, in meV per cation", "methods_and_checks": ["Single points, in VASP unless another code is named, on r²SCAN+rVV10 structures that the learned potential PET-MAD searched, at 0 K with static nuclei. One-shot HSE06 is HSE06's energy and levels on r²SCAN+rVV10's orbitals, without self-consistency. It hasn't been checked against measurements. A search with twice the effort, from another seed, found a lower form, by over 0.02 J/m², in 3 of 34 films with an ending or moved ions that keep their phase. The largest gain was 0.09 J/m², or 8% of their mean surface energy. The records give the forms so found, but a film with no such start may have missed as much."], "members": [{"member": "1 × (HF taken up) on each face", "note": "The bare film that its change counts from is only metastable, 0.09 J/m² over one that has left the phase, in r²SCAN+rVV10.", "r²SCAN+rVV10": 314.2, "r²SCAN": 274.9, "PBEsol": 254.8, "LDA": 265.7, "one-shot HSE06": 264.0}, {"member": "4 × (HF taken up) on each face", "note": "A film that we count as having left this phase is 0.04 J/m² lower in r²SCAN+rVV10. The bare film that its change counts from is only metastable, 0.09 J/m² over one that has left the phase, in r²SCAN+rVV10.", "r²SCAN+rVV10": -138.2, "r²SCAN": -147.3, "PBEsol": -122.8, "LDA": -206.3, "one-shot HSE06": -99.4}], "agreement": {"margin": 3.0, "all methods": {"on_each_member's_sign": {"agree": 2, "disagree": 0}, "on_each_pair's_order": {"agree": 1, "disagree": 0}}, "r²SCAN against r²SCAN+rVV10": {"on_each_member's_sign": {"agree": 2, "disagree": 0}, "on_each_pair's_order": {"agree": 1, "disagree": 0}, "mean_difference": -24.2, "mean_absolute_difference_as_percent_of_the_mean_size": 10.7, "mean_absolute_difference_in_changes_between_members_as_percent_of_their_mean_size": 6.7}, "PBEsol against r²SCAN+rVV10": {"on_each_member's_sign": {"agree": 2, "disagree": 0}, "on_each_pair's_order": {"agree": 1, "disagree": 0}, "mean_difference": -22.0, "mean_absolute_difference_as_percent_of_the_mean_size": 16.5, "mean_absolute_difference_in_changes_between_members_as_percent_of_their_mean_size": 16.5}, "LDA against r²SCAN+rVV10": {"on_each_member's_sign": {"agree": 2, "disagree": 0}, "on_each_pair's_order": {"agree": 1, "disagree": 0}, "mean_difference": -58.3, "mean_absolute_difference_as_percent_of_the_mean_size": 25.8, "mean_absolute_difference_in_changes_between_members_as_percent_of_their_mean_size": 4.3}, "one-shot HSE06 against r²SCAN+rVV10": {"on_each_member's_sign": {"agree": 2, "disagree": 0}, "on_each_pair's_order": {"agree": 1, "disagree": 0}, "mean_difference": -5.7, "mean_absolute_difference_as_percent_of_the_mean_size": 19.7, "mean_absolute_difference_in_changes_between_members_as_percent_of_their_mean_size": 19.7}}}, {"quantity": "the energy of the change from the bare film, against free HF at 0 K, in eV for each (HF taken up)", "methods_and_checks": ["Single points, in VASP unless another code is named, on r²SCAN+rVV10 structures that the learned potential PET-MAD searched, at 0 K with static nuclei. One-shot HSE06 is HSE06's energy and levels on r²SCAN+rVV10's orbitals, without self-consistency. It hasn't been checked against measurements. A search with twice the effort, from another seed, found a lower form, by over 0.02 J/m², in 3 of 34 films with an ending or moved ions that keep their phase. The largest gain was 0.09 J/m², or 8% of their mean surface energy. The records give the forms so found, but a film with no such start may have missed as much."], "members": [{"member": "1 × (HF taken up) on each face", "note": "The bare film that its change counts from is only metastable, 0.09 J/m² over one that has left the phase, in r²SCAN+rVV10.", "r²SCAN+rVV10": -2.48, "r²SCAN": -2.397, "PBEsol": -2.265, "LDA": -2.61, "one-shot HSE06": -2.271}, {"member": "4 × (HF taken up) on each face", "note": "A film that we count as having left this phase is 0.04 J/m² lower in r²SCAN+rVV10. The bare film that its change counts from is only metastable, 0.09 J/m² over one that has left the phase, in r²SCAN+rVV10.", "r²SCAN+rVV10": -1.751, "r²SCAN": -1.655, "PBEsol": -1.51, "LDA": -1.833, "one-shot HSE06": -1.476}], "agreement": {"margin": 0.03, "all methods": {"on_each_member's_sign": {"agree": 2, "disagree": 0}, "on_each_pair's_order": {"agree": 1, "disagree": 0}}, "r²SCAN against r²SCAN+rVV10": {"on_each_member's_sign": {"agree": 2, "disagree": 0}, "on_each_pair's_order": {"agree": 1, "disagree": 0}, "mean_difference": 0.0895, "mean_absolute_difference_as_percent_of_the_mean_size": 4.2, "mean_absolute_difference_in_changes_between_members_as_percent_of_their_mean_size": 1.8}, "PBEsol against r²SCAN+rVV10": {"on_each_member's_sign": {"agree": 2, "disagree": 0}, "on_each_pair's_order": {"agree": 1, "disagree": 0}, "mean_difference": 0.228, "mean_absolute_difference_as_percent_of_the_mean_size": 10.8, "mean_absolute_difference_in_changes_between_members_as_percent_of_their_mean_size": 3.6}, "LDA against r²SCAN+rVV10": {"on_each_member's_sign": {"agree": 2, "disagree": 0}, "on_each_pair's_order": {"agree": 1, "disagree": 0}, "mean_difference": -0.106, "mean_absolute_difference_as_percent_of_the_mean_size": 5.0, "mean_absolute_difference_in_changes_between_members_as_percent_of_their_mean_size": 6.6}, "one-shot HSE06 against r²SCAN+rVV10": {"on_each_member's_sign": {"agree": 2, "disagree": 0}, "on_each_pair's_order": {"agree": 1, "disagree": 0}, "mean_difference": 0.242, "mean_absolute_difference_as_percent_of_the_mean_size": 11.4, "mean_absolute_difference_in_changes_between_members_as_percent_of_their_mean_size": 9.1}}}, {"quantity": "the mean surface energy of its two faces, against free HCl at 0 K, in J/m²", "methods_and_checks": ["Single points, in VASP unless another code is named, on r²SCAN+rVV10 structures that the learned potential PET-MAD searched, at 0 K with static nuclei. One-shot HSE06 is HSE06's energy and levels on r²SCAN+rVV10's orbitals, without self-consistency. It hasn't been checked against measurements. A search with twice the effort, from another seed, found a lower form, by over 0.02 J/m², in 3 of 34 films with an ending or moved ions that keep their phase. The largest gain was 0.09 J/m², or 8% of their mean surface energy. The records give the forms so found, but a film with no such start may have missed as much."], "members": [{"member": "1 × (HCl taken up) on each face", "note": "The bare film that its change counts from is only metastable, 0.09 J/m² over one that has left the phase, in r²SCAN+rVV10.", "r²SCAN+rVV10": 0.77, "r²SCAN": 0.579, "PBEsol": 0.538, "LDA": 0.662, "one-shot HSE06": 0.495}, {"member": "3 × (HCl taken up) on each face", "note": "A film that we count as having left this phase is 0.14 J/m² lower in r²SCAN+rVV10. Any faces with which it leaves its phase are passed over, so its faces needn't be those that it has at other thicknesses. The bare film that its change counts from is only metastable, 0.09 J/m² over one that has left the phase, in r²SCAN+rVV10.", "r²SCAN+rVV10": -0.045, "r²SCAN": -0.1, "PBEsol": -0.141, "LDA": -0.289, "one-shot HSE06": -0.086}], "agreement": {"margin": 0.02, "all methods": {"on_each_member's_sign": {"agree": 2, "disagree": 0}, "on_each_pair's_order": {"agree": 1, "disagree": 0}}, "r²SCAN against r²SCAN+rVV10": {"on_each_member's_sign": {"agree": 2, "disagree": 0}, "on_each_pair's_order": {"agree": 1, "disagree": 0}, "mean_difference": -0.123, "mean_absolute_difference_as_percent_of_the_mean_size": 30.2, "mean_absolute_difference_in_changes_between_members_as_percent_of_their_mean_size": 16.7}, "PBEsol against r²SCAN+rVV10": {"on_each_member's_sign": {"agree": 2, "disagree": 0}, "on_each_pair's_order": {"agree": 1, "disagree": 0}, "mean_difference": -0.164, "mean_absolute_difference_as_percent_of_the_mean_size": 40.2, "mean_absolute_difference_in_changes_between_members_as_percent_of_their_mean_size": 16.7}, "LDA against r²SCAN+rVV10": {"on_each_member's_sign": {"agree": 2, "disagree": 0}, "on_each_pair's_order": {"agree": 1, "disagree": 0}, "mean_difference": -0.176, "mean_absolute_difference_as_percent_of_the_mean_size": 43.2, "mean_absolute_difference_in_changes_between_members_as_percent_of_their_mean_size": 16.7}, "one-shot HSE06 against r²SCAN+rVV10": {"on_each_member's_sign": {"agree": 2, "disagree": 0}, "on_each_pair's_order": {"agree": 1, "disagree": 0}, "mean_difference": -0.158, "mean_absolute_difference_as_percent_of_the_mean_size": 38.8, "mean_absolute_difference_in_changes_between_members_as_percent_of_their_mean_size": 28.7}}}, {"quantity": "the film's energy over the compound's usual crystal, against free HCl at 0 K, in meV per cation", "methods_and_checks": ["Single points, in VASP unless another code is named, on r²SCAN+rVV10 structures that the learned potential PET-MAD searched, at 0 K with static nuclei. One-shot HSE06 is HSE06's energy and levels on r²SCAN+rVV10's orbitals, without self-consistency. It hasn't been checked against measurements. A search with twice the effort, from another seed, found a lower form, by over 0.02 J/m², in 3 of 34 films with an ending or moved ions that keep their phase. The largest gain was 0.09 J/m², or 8% of their mean surface energy. The records give the forms so found, but a film with no such start may have missed as much."], "members": [{"member": "1 × (HCl taken up) on each face", "note": "The bare film that its change counts from is only metastable, 0.09 J/m² over one that has left the phase, in r²SCAN+rVV10.", "r²SCAN+rVV10": 342.7, "r²SCAN": 309.0, "PBEsol": 285.1, "LDA": 299.3, "one-shot HSE06": 293.5}, {"member": "3 × (HCl taken up) on each face", "note": "A film that we count as having left this phase is 0.14 J/m² lower in r²SCAN+rVV10. Any faces with which it leaves its phase are passed over, so its faces needn't be those that it has at other thicknesses. The bare film that its change counts from is only metastable, 0.09 J/m² over one that has left the phase, in r²SCAN+rVV10.", "r²SCAN+rVV10": 115.3, "r²SCAN": 119.5, "PBEsol": 95.4, "LDA": 34.0, "one-shot HSE06": 131.4}], "agreement": {"margin": 3.0, "all methods": {"on_each_member's_sign": {"agree": 2, "disagree": 0}, "on_each_pair's_order": {"agree": 1, "disagree": 0}}, "r²SCAN against r²SCAN+rVV10": {"on_each_member's_sign": {"agree": 2, "disagree": 0}, "on_each_pair's_order": {"agree": 1, "disagree": 0}, "mean_difference": -14.7, "mean_absolute_difference_as_percent_of_the_mean_size": 8.3, "mean_absolute_difference_in_changes_between_members_as_percent_of_their_mean_size": 16.7}, "PBEsol against r²SCAN+rVV10": {"on_each_member's_sign": {"agree": 2, "disagree": 0}, "on_each_pair's_order": {"agree": 1, "disagree": 0}, "mean_difference": -38.7, "mean_absolute_difference_as_percent_of_the_mean_size": 16.9, "mean_absolute_difference_in_changes_between_members_as_percent_of_their_mean_size": 16.6}, "LDA against r²SCAN+rVV10": {"on_each_member's_sign": {"agree": 2, "disagree": 0}, "on_each_pair's_order": {"agree": 1, "disagree": 0}, "mean_difference": -62.3, "mean_absolute_difference_as_percent_of_the_mean_size": 27.2, "mean_absolute_difference_in_changes_between_members_as_percent_of_their_mean_size": 16.7}, "one-shot HSE06 against r²SCAN+rVV10": {"on_each_member's_sign": {"agree": 2, "disagree": 0}, "on_each_pair's_order": {"agree": 1, "disagree": 0}, "mean_difference": -16.5, "mean_absolute_difference_as_percent_of_the_mean_size": 14.3, "mean_absolute_difference_in_changes_between_members_as_percent_of_their_mean_size": 28.7}}}, {"quantity": "the energy of the change from the bare film, against free HCl at 0 K, in eV for each (HCl taken up)", "methods_and_checks": ["Single points, in VASP unless another code is named, on r²SCAN+rVV10 structures that the learned potential PET-MAD searched, at 0 K with static nuclei. One-shot HSE06 is HSE06's energy and levels on r²SCAN+rVV10's orbitals, without self-consistency. It hasn't been checked against measurements. A search with twice the effort, from another seed, found a lower form, by over 0.02 J/m², in 3 of 34 films with an ending or moved ions that keep their phase. The largest gain was 0.09 J/m², or 8% of their mean surface energy. The records give the forms so found, but a film with no such start may have missed as much."], "members": [{"member": "1 × (HCl taken up) on each face", "note": "The bare film that its change counts from is only metastable, 0.09 J/m² over one that has left the phase, in r²SCAN+rVV10.", "r²SCAN+rVV10": -2.195, "r²SCAN": -2.056, "PBEsol": -1.962, "LDA": -2.275, "one-shot HSE06": -1.976}, {"member": "3 × (HCl taken up) on each face", "note": "A film that we count as having left this phase is 0.14 J/m² lower in r²SCAN+rVV10. Any faces with which it leaves its phase are passed over, so its faces needn't be those that it has at other thicknesses. The bare film that its change counts from is only metastable, 0.09 J/m² over one that has left the phase, in r²SCAN+rVV10.", "r²SCAN+rVV10": -1.489, "r²SCAN": -1.317, "PBEsol": -1.286, "LDA": -1.642, "one-shot HSE06": -1.199}], "agreement": {"margin": 0.03, "all methods": {"on_each_member's_sign": {"agree": 2, "disagree": 0}, "on_each_pair's_order": {"agree": 1, "disagree": 0}}, "r²SCAN against r²SCAN+rVV10": {"on_each_member's_sign": {"agree": 2, "disagree": 0}, "on_each_pair's_order": {"agree": 1, "disagree": 0}, "mean_difference": 0.155, "mean_absolute_difference_as_percent_of_the_mean_size": 8.4, "mean_absolute_difference_in_changes_between_members_as_percent_of_their_mean_size": 4.7}, "PBEsol against r²SCAN+rVV10": {"on_each_member's_sign": {"agree": 2, "disagree": 0}, "on_each_pair's_order": {"agree": 1, "disagree": 0}, "mean_difference": 0.218, "mean_absolute_difference_as_percent_of_the_mean_size": 11.8, "mean_absolute_difference_in_changes_between_members_as_percent_of_their_mean_size": 4.2}, "LDA against r²SCAN+rVV10": {"on_each_member's_sign": {"agree": 2, "disagree": 0}, "on_each_pair's_order": {"agree": 1, "disagree": 0}, "mean_difference": -0.116, "mean_absolute_difference_as_percent_of_the_mean_size": 6.3, "mean_absolute_difference_in_changes_between_members_as_percent_of_their_mean_size": 10.3}, "one-shot HSE06 against r²SCAN+rVV10": {"on_each_member's_sign": {"agree": 2, "disagree": 0}, "on_each_pair's_order": {"agree": 1, "disagree": 0}, "mean_difference": 0.254, "mean_absolute_difference_as_percent_of_the_mean_size": 13.8, "mean_absolute_difference_in_changes_between_members_as_percent_of_their_mean_size": 10.1}}}, {"quantity": "the mean surface energy of its two faces, against free NH3 at 0 K, in J/m²", "methods_and_checks": ["Single points, in VASP unless another code is named, on r²SCAN+rVV10 structures that the learned potential PET-MAD searched, at 0 K with static nuclei. One-shot HSE06 is HSE06's energy and levels on r²SCAN+rVV10's orbitals, without self-consistency. r²SCAN+rVV10's adsorption energies of water, with no vibrations, against 10 heats measured on oxides' powders: 39% off on average (our mark is 25%), and 10 are too large in size; the changes between them are 59% off (mark 50%), and 26 of 33 go the right way. This missed our marks. r²SCAN+rVV10's adsorption energies of water and ammonia, with no vibrations, against 6 from thermal desorption off single faces of TiO2 and MgO: 24% off on average (our mark is 25%), and 5 are too large in size; the changes between them are 40% off (mark 50%), and 6 of 6 go the right way. This met our marks. r²SCAN+rVV10's surface energies with water, against 7 measured on powders: 62% off on average (our mark is 25%), and 0 are too large in size; the changes between them are 92% off (mark 50%), and 13 of 17 go the right way. This missed our marks. A search with twice the effort, from another seed, found a lower form, by over 0.02 J/m², in 3 of 34 films with an ending or moved ions that keep their phase. The largest gain was 0.09 J/m², or 8% of their mean surface energy. The records give the forms so found, but a film with no such start may have missed as much."], "members": [{"member": "1 × (NH3 taken up) on each face", "note": "A film that we count as having left this phase is 0.12 J/m² lower in r²SCAN+rVV10. Any faces with which it leaves its phase are passed over, so its faces needn't be those that it has at other thicknesses. The bare film that its change counts from is only metastable, 0.09 J/m² over one that has left the phase, in r²SCAN+rVV10.", "r²SCAN+rVV10": 1.044, "r²SCAN": 0.847, "PBEsol": 0.761, "LDA": 0.874, "one-shot HSE06": 0.766}, {"member": "3 × (NH3 taken up) on each face", "note": "A film that we count as having left this phase is 0.06 J/m² lower in r²SCAN+rVV10. The bare film that its change counts from is only metastable, 0.09 J/m² over one that has left the phase, in r²SCAN+rVV10.", "r²SCAN+rVV10": 0.368, "r²SCAN": 0.298, "PBEsol": 0.19, "LDA": 0.018, "one-shot HSE06": 0.339}], "agreement": {"margin": 0.02, "all methods": {"on_each_member's_sign": {"agree": 1, "disagree": 0, "too_close_to_tell": 1}, "on_each_pair's_order": {"agree": 1, "disagree": 0}}, "r²SCAN against r²SCAN+rVV10": {"on_each_member's_sign": {"agree": 2, "disagree": 0}, "on_each_pair's_order": {"agree": 1, "disagree": 0}, "mean_difference": -0.134, "mean_absolute_difference_as_percent_of_the_mean_size": 18.9, "mean_absolute_difference_in_changes_between_members_as_percent_of_their_mean_size": 18.8}, "PBEsol against r²SCAN+rVV10": {"on_each_member's_sign": {"agree": 2, "disagree": 0}, "on_each_pair's_order": {"agree": 1, "disagree": 0}, "mean_difference": -0.231, "mean_absolute_difference_as_percent_of_the_mean_size": 32.6, "mean_absolute_difference_in_changes_between_members_as_percent_of_their_mean_size": 15.5}, "LDA against r²SCAN+rVV10": {"on_each_member's_sign": {"agree": 1, "disagree": 0, "too_close_to_tell": 1}, "on_each_pair's_order": {"agree": 1, "disagree": 0}, "mean_difference": -0.26, "mean_absolute_difference_as_percent_of_the_mean_size": 36.8, "mean_absolute_difference_in_changes_between_members_as_percent_of_their_mean_size": 26.6}, "one-shot HSE06 against r²SCAN+rVV10": {"on_each_member's_sign": {"agree": 2, "disagree": 0}, "on_each_pair's_order": {"agree": 1, "disagree": 0}, "mean_difference": -0.153, "mean_absolute_difference_as_percent_of_the_mean_size": 21.7, "mean_absolute_difference_in_changes_between_members_as_percent_of_their_mean_size": 36.8}}}, {"quantity": "the film's energy over the compound's usual crystal, against free NH3 at 0 K, in meV per cation", "methods_and_checks": ["Single points, in VASP unless another code is named, on r²SCAN+rVV10 structures that the learned potential PET-MAD searched, at 0 K with static nuclei. One-shot HSE06 is HSE06's energy and levels on r²SCAN+rVV10's orbitals, without self-consistency. r²SCAN+rVV10's adsorption energies of water, with no vibrations, against 10 heats measured on oxides' powders: 39% off on average (our mark is 25%), and 10 are too large in size; the changes between them are 59% off (mark 50%), and 26 of 33 go the right way. This missed our marks. r²SCAN+rVV10's adsorption energies of water and ammonia, with no vibrations, against 6 from thermal desorption off single faces of TiO2 and MgO: 24% off on average (our mark is 25%), and 5 are too large in size; the changes between them are 40% off (mark 50%), and 6 of 6 go the right way. This met our marks. r²SCAN+rVV10's surface energies with water, against 7 measured on powders: 62% off on average (our mark is 25%), and 0 are too large in size; the changes between them are 92% off (mark 50%), and 13 of 17 go the right way. This missed our marks. A search with twice the effort, from another seed, found a lower form, by over 0.02 J/m², in 3 of 34 films with an ending or moved ions that keep their phase. The largest gain was 0.09 J/m², or 8% of their mean surface energy. The records give the forms so found, but a film with no such start may have missed as much."], "members": [{"member": "1 × (NH3 taken up) on each face", "note": "A film that we count as having left this phase is 0.12 J/m² lower in r²SCAN+rVV10. Any faces with which it leaves its phase are passed over, so its faces needn't be those that it has at other thicknesses. The bare film that its change counts from is only metastable, 0.09 J/m² over one that has left the phase, in r²SCAN+rVV10.", "r²SCAN+rVV10": 419.2, "r²SCAN": 384.0, "PBEsol": 347.2, "LDA": 358.3, "one-shot HSE06": 369.2}, {"member": "3 × (NH3 taken up) on each face", "note": "A film that we count as having left this phase is 0.06 J/m² lower in r²SCAN+rVV10. The bare film that its change counts from is only metastable, 0.09 J/m² over one that has left the phase, in r²SCAN+rVV10.", "r²SCAN+rVV10": 230.5, "r²SCAN": 230.7, "PBEsol": 187.7, "LDA": 119.7, "one-shot HSE06": 250.1}], "agreement": {"margin": 3.0, "all methods": {"on_each_member's_sign": {"agree": 2, "disagree": 0}, "on_each_pair's_order": {"agree": 1, "disagree": 0}}, "r²SCAN against r²SCAN+rVV10": {"on_each_member's_sign": {"agree": 2, "disagree": 0}, "on_each_pair's_order": {"agree": 1, "disagree": 0}, "mean_difference": -17.5, "mean_absolute_difference_as_percent_of_the_mean_size": 5.4, "mean_absolute_difference_in_changes_between_members_as_percent_of_their_mean_size": 18.8}, "PBEsol against r²SCAN+rVV10": {"on_each_member's_sign": {"agree": 2, "disagree": 0}, "on_each_pair's_order": {"agree": 1, "disagree": 0}, "mean_difference": -57.4, "mean_absolute_difference_as_percent_of_the_mean_size": 17.7, "mean_absolute_difference_in_changes_between_members_as_percent_of_their_mean_size": 15.5}, "LDA against r²SCAN+rVV10": {"on_each_member's_sign": {"agree": 2, "disagree": 0}, "on_each_pair's_order": {"agree": 1, "disagree": 0}, "mean_difference": -85.8, "mean_absolute_difference_as_percent_of_the_mean_size": 26.4, "mean_absolute_difference_in_changes_between_members_as_percent_of_their_mean_size": 26.4}, "one-shot HSE06 against r²SCAN+rVV10": {"on_each_member's_sign": {"agree": 2, "disagree": 0}, "on_each_pair's_order": {"agree": 1, "disagree": 0}, "mean_difference": -15.2, "mean_absolute_difference_as_percent_of_the_mean_size": 10.7, "mean_absolute_difference_in_changes_between_members_as_percent_of_their_mean_size": 36.9}}}, {"quantity": "the energy of the change from the bare film, against free NH3 at 0 K, in eV for each (NH3 taken up)", "methods_and_checks": ["Single points, in VASP unless another code is named, on r²SCAN+rVV10 structures that the learned potential PET-MAD searched, at 0 K with static nuclei. One-shot HSE06 is HSE06's energy and levels on r²SCAN+rVV10's orbitals, without self-consistency. r²SCAN+rVV10's adsorption energies of water, with no vibrations, against 10 heats measured on oxides' powders: 39% off on average (our mark is 25%), and 10 are too large in size; the changes between them are 59% off (mark 50%), and 26 of 33 go the right way. This missed our marks. r²SCAN+rVV10's adsorption energies of water and ammonia, with no vibrations, against 6 from thermal desorption off single faces of TiO2 and MgO: 24% off on average (our mark is 25%), and 5 are too large in size; the changes between them are 40% off (mark 50%), and 6 of 6 go the right way. This met our marks. r²SCAN+rVV10's surface energies with water, against 7 measured on powders: 62% off on average (our mark is 25%), and 0 are too large in size; the changes between them are 92% off (mark 50%), and 13 of 17 go the right way. This missed our marks. A search with twice the effort, from another seed, found a lower form, by over 0.02 J/m², in 3 of 34 films with an ending or moved ions that keep their phase. The largest gain was 0.09 J/m², or 8% of their mean surface energy. The records give the forms so found, but a film with no such start may have missed as much."], "members": [{"member": "1 × (NH3 taken up) on each face", "note": "A film that we count as having left this phase is 0.12 J/m² lower in r²SCAN+rVV10. Any faces with which it leaves its phase are passed over, so its faces needn't be those that it has at other thicknesses. The bare film that its change counts from is only metastable, 0.09 J/m² over one that has left the phase, in r²SCAN+rVV10.", "r²SCAN+rVV10": -1.43, "r²SCAN": -1.307, "PBEsol": -1.34, "LDA": -1.685, "one-shot HSE06": -1.218}, {"member": "3 × (NH3 taken up) on each face", "note": "A film that we count as having left this phase is 0.06 J/m² lower in r²SCAN+rVV10. The bare film that its change counts from is only metastable, 0.09 J/m² over one that has left the phase, in r²SCAN+rVV10.", "r²SCAN+rVV10": -1.106, "r²SCAN": -0.946, "PBEsol": -0.979, "LDA": -1.357, "one-shot HSE06": -0.803}], "agreement": {"margin": 0.03, "all methods": {"on_each_member's_sign": {"agree": 2, "disagree": 0}, "on_each_pair's_order": {"agree": 1, "disagree": 0}}, "r²SCAN against r²SCAN+rVV10": {"on_each_member's_sign": {"agree": 2, "disagree": 0}, "on_each_pair's_order": {"agree": 1, "disagree": 0}, "mean_difference": 0.142, "mean_absolute_difference_as_percent_of_the_mean_size": 11.2, "mean_absolute_difference_in_changes_between_members_as_percent_of_their_mean_size": 11.4}, "PBEsol against r²SCAN+rVV10": {"on_each_member's_sign": {"agree": 2, "disagree": 0}, "on_each_pair's_order": {"agree": 1, "disagree": 0}, "mean_difference": 0.108, "mean_absolute_difference_as_percent_of_the_mean_size": 8.6, "mean_absolute_difference_in_changes_between_members_as_percent_of_their_mean_size": 11.4}, "LDA against r²SCAN+rVV10": {"on_each_member's_sign": {"agree": 2, "disagree": 0}, "on_each_pair's_order": {"agree": 1, "disagree": 0}, "mean_difference": -0.253, "mean_absolute_difference_as_percent_of_the_mean_size": 20.0, "mean_absolute_difference_in_changes_between_members_as_percent_of_their_mean_size": 1.2}, "one-shot HSE06 against r²SCAN+rVV10": {"on_each_member's_sign": {"agree": 2, "disagree": 0}, "on_each_pair's_order": {"agree": 1, "disagree": 0}, "mean_difference": 0.258, "mean_absolute_difference_as_percent_of_the_mean_size": 20.3, "mean_absolute_difference_in_changes_between_members_as_percent_of_their_mean_size": 28.1}}}, {"quantity": "the mean surface energy of its two faces, against free HF and H2O at 0 K, in J/m²", "methods_and_checks": ["Single points, in VASP unless another code is named, on r²SCAN+rVV10 structures that the learned potential PET-MAD searched, at 0 K with static nuclei. One-shot HSE06 is HSE06's energy and levels on r²SCAN+rVV10's orbitals, without self-consistency. It hasn't been checked against measurements. A search with twice the effort, from another seed, found a lower form, by over 0.02 J/m², in 3 of 34 films with an ending or moved ions that keep their phase. The largest gain was 0.09 J/m², or 8% of their mean surface energy. The records give the forms so found, but a film with no such start may have missed as much."], "members": [{"member": "1 × (O replaced by 2 F) on each face", "note": "A film that we count as having left this phase is 0.05 J/m² lower in r²SCAN+rVV10. The bare film that its change counts from is only metastable, 0.09 J/m² over one that has left the phase, in r²SCAN+rVV10.", "r²SCAN+rVV10": 0.605, "r²SCAN": 0.372, "PBEsol": 0.385, "LDA": 0.54, "one-shot HSE06": 0.312}, {"member": "2 × (O replaced by 2 F) on each face", "note": "A film that we count as having left this phase is 0.07 J/m² lower in r²SCAN+rVV10. The bare film that its change counts from is only metastable, 0.09 J/m² over one that has left the phase, in r²SCAN+rVV10.", "r²SCAN+rVV10": -0.085, "r²SCAN": -0.315, "PBEsol": -0.205, "LDA": -0.104, "one-shot HSE06": -0.307}, {"member": "4 × (O replaced by 2 F) on each face", "note": "A film that we count as having left this phase is 0.17 J/m² lower in r²SCAN+rVV10. Any faces with which it leaves its phase are passed over, so its faces needn't be those that it has at other thicknesses. It was cut through a plane of cations, which left at least one face grooved or stepped, with its outer plane only partly filled. Its layers here are equal groups of cations in order of their heights as cut, and one may span two planes. It lies on another cut of the crystal than the one that breaks the fewest bonds, on which it ended higher or left its phase. Like films may lie on either cut, and a difference between them can be mainly due to that. The bare film that its change counts from lies on another cut of the crystal, so that change includes rearranging the film from one cut to the other. The bare film that its change counts from is only metastable, 0.09 J/m² over one that has left the phase, in r²SCAN+rVV10.", "r²SCAN+rVV10": -1.041, "r²SCAN": -1.243, "PBEsol": -1.004, "LDA": -1.112, "one-shot HSE06": -1.127}], "agreement": {"margin": 0.02, "all methods": {"on_each_member's_sign": {"agree": 3, "disagree": 0}, "on_each_pair's_order": {"agree": 3, "disagree": 0}}, "r²SCAN against r²SCAN+rVV10": {"on_each_member's_sign": {"agree": 3, "disagree": 0}, "on_each_pair's_order": {"agree": 3, "disagree": 0}, "mean_difference": -0.222, "mean_absolute_difference_as_percent_of_the_mean_size": 38.4, "mean_absolute_difference_in_changes_between_members_as_percent_of_their_mean_size": 1.9}, "PBEsol against r²SCAN+rVV10": {"on_each_member's_sign": {"agree": 3, "disagree": 0}, "on_each_pair's_order": {"agree": 3, "disagree": 0}, "mean_difference": -0.101, "mean_absolute_difference_as_percent_of_the_mean_size": 21.8, "mean_absolute_difference_in_changes_between_members_as_percent_of_their_mean_size": 15.6}, "LDA against r²SCAN+rVV10": {"on_each_member's_sign": {"agree": 3, "disagree": 0}, "on_each_pair's_order": {"agree": 3, "disagree": 0}, "mean_difference": -0.0517, "mean_absolute_difference_as_percent_of_the_mean_size": 9.0, "mean_absolute_difference_in_changes_between_members_as_percent_of_their_mean_size": 3.2}, "one-shot HSE06 against r²SCAN+rVV10": {"on_each_member's_sign": {"agree": 3, "disagree": 0}, "on_each_pair's_order": {"agree": 3, "disagree": 0}, "mean_difference": -0.2, "mean_absolute_difference_as_percent_of_the_mean_size": 34.7, "mean_absolute_difference_in_changes_between_members_as_percent_of_their_mean_size": 12.6}}}, {"quantity": "the film's energy over the compound's usual crystal, against free HF and H2O at 0 K, in meV per cation", "methods_and_checks": ["Single points, in VASP unless another code is named, on r²SCAN+rVV10 structures that the learned potential PET-MAD searched, at 0 K with static nuclei. One-shot HSE06 is HSE06's energy and levels on r²SCAN+rVV10's orbitals, without self-consistency. It hasn't been checked against measurements. A search with twice the effort, from another seed, found a lower form, by over 0.02 J/m², in 3 of 34 films with an ending or moved ions that keep their phase. The largest gain was 0.09 J/m², or 8% of their mean surface energy. The records give the forms so found, but a film with no such start may have missed as much."], "members": [{"member": "1 × (O replaced by 2 F) on each face", "note": "A film that we count as having left this phase is 0.05 J/m² lower in r²SCAN+rVV10. The bare film that its change counts from is only metastable, 0.09 J/m² over one that has left the phase, in r²SCAN+rVV10.", "r²SCAN+rVV10": 296.5, "r²SCAN": 251.3, "PBEsol": 242.2, "LDA": 265.4, "one-shot HSE06": 242.5}, {"member": "2 × (O replaced by 2 F) on each face", "note": "A film that we count as having left this phase is 0.07 J/m² lower in r²SCAN+rVV10. The bare film that its change counts from is only metastable, 0.09 J/m² over one that has left the phase, in r²SCAN+rVV10.", "r²SCAN+rVV10": 104.1, "r²SCAN": 59.6, "PBEsol": 77.6, "LDA": 85.6, "one-shot HSE06": 69.8}, {"member": "4 × (O replaced by 2 F) on each face", "note": "A film that we count as having left this phase is 0.17 J/m² lower in r²SCAN+rVV10. Any faces with which it leaves its phase are passed over, so its faces needn't be those that it has at other thicknesses. It was cut through a plane of cations, which left at least one face grooved or stepped, with its outer plane only partly filled. Its layers here are equal groups of cations in order of their heights as cut, and one may span two planes. It lies on another cut of the crystal than the one that breaks the fewest bonds, on which it ended higher or left its phase. Like films may lie on either cut, and a difference between them can be mainly due to that. The bare film that its change counts from lies on another cut of the crystal, so that change includes rearranging the film from one cut to the other. The bare film that its change counts from is only metastable, 0.09 J/m² over one that has left the phase, in r²SCAN+rVV10.", "r²SCAN+rVV10": -162.8, "r²SCAN": -199.3, "PBEsol": -145.3, "LDA": -195.7, "one-shot HSE06": -159.0}], "agreement": {"margin": 3.0, "all methods": {"on_each_member's_sign": {"agree": 3, "disagree": 0}, "on_each_pair's_order": {"agree": 3, "disagree": 0}}, "r²SCAN against r²SCAN+rVV10": {"on_each_member's_sign": {"agree": 3, "disagree": 0}, "on_each_pair's_order": {"agree": 3, "disagree": 0}, "mean_difference": -42.1, "mean_absolute_difference_as_percent_of_the_mean_size": 22.4, "mean_absolute_difference_in_changes_between_members_as_percent_of_their_mean_size": 1.9}, "PBEsol against r²SCAN+rVV10": {"on_each_member's_sign": {"agree": 3, "disagree": 0}, "on_each_pair's_order": {"agree": 3, "disagree": 0}, "mean_difference": -21.1, "mean_absolute_difference_as_percent_of_the_mean_size": 17.4, "mean_absolute_difference_in_changes_between_members_as_percent_of_their_mean_size": 15.6}, "LDA against r²SCAN+rVV10": {"on_each_member's_sign": {"agree": 3, "disagree": 0}, "on_each_pair's_order": {"agree": 3, "disagree": 0}, "mean_difference": -27.5, "mean_absolute_difference_as_percent_of_the_mean_size": 14.6, "mean_absolute_difference_in_changes_between_members_as_percent_of_their_mean_size": 3.1}, "one-shot HSE06 against r²SCAN+rVV10": {"on_each_member's_sign": {"agree": 3, "disagree": 0}, "on_each_pair's_order": {"agree": 3, "disagree": 0}, "mean_difference": -28.2, "mean_absolute_difference_as_percent_of_the_mean_size": 16.3, "mean_absolute_difference_in_changes_between_members_as_percent_of_their_mean_size": 12.6}}}, {"quantity": "the energy of the change from the bare film, against free HF and H2O at 0 K, in eV for each (O replaced by 2 F)", "methods_and_checks": ["Single points, in VASP unless another code is named, on r²SCAN+rVV10 structures that the learned potential PET-MAD searched, at 0 K with static nuclei. One-shot HSE06 is HSE06's energy and levels on r²SCAN+rVV10's orbitals, without self-consistency. It hasn't been checked against measurements. A search with twice the effort, from another seed, found a lower form, by over 0.02 J/m², in 3 of 34 films with an ending or moved ions that keep their phase. The largest gain was 0.09 J/m², or 8% of their mean surface energy. The records give the forms so found, but a film with no such start may have missed as much."], "members": [{"member": "1 × (O replaced by 2 F) on each face", "note": "A film that we count as having left this phase is 0.05 J/m² lower in r²SCAN+rVV10. The bare film that its change counts from is only metastable, 0.09 J/m² over one that has left the phase, in r²SCAN+rVV10.", "r²SCAN+rVV10": -2.657, "r²SCAN": -2.633, "PBEsol": -2.391, "LDA": -2.614, "one-shot HSE06": -2.486}, {"member": "2 × (O replaced by 2 F) on each face", "note": "A film that we count as having left this phase is 0.07 J/m² lower in r²SCAN+rVV10. The bare film that its change counts from is only metastable, 0.09 J/m² over one that has left the phase, in r²SCAN+rVV10.", "r²SCAN+rVV10": -2.29, "r²SCAN": -2.275, "PBEsol": -2.018, "LDA": -2.206, "one-shot HSE06": -2.106}, {"member": "4 × (O replaced by 2 F) on each face", "note": "A film that we count as having left this phase is 0.17 J/m² lower in r²SCAN+rVV10. Any faces with which it leaves its phase are passed over, so its faces needn't be those that it has at other thicknesses. It was cut through a plane of cations, which left at least one face grooved or stepped, with its outer plane only partly filled. Its layers here are equal groups of cations in order of their heights as cut, and one may span two planes. It lies on another cut of the crystal than the one that breaks the fewest bonds, on which it ended higher or left its phase. Like films may lie on either cut, and a difference between them can be mainly due to that. The bare film that its change counts from lies on another cut of the crystal, so that change includes rearranging the film from one cut to the other. The bare film that its change counts from is only metastable, 0.09 J/m² over one that has left the phase, in r²SCAN+rVV10.", "r²SCAN+rVV10": -1.812, "r²SCAN": -1.785, "PBEsol": -1.566, "LDA": -1.806, "one-shot HSE06": -1.625}], "agreement": {"margin": 0.03, "all methods": {"on_each_member's_sign": {"agree": 3, "disagree": 0}, "on_each_pair's_order": {"agree": 3, "disagree": 0}}, "r²SCAN against r²SCAN+rVV10": {"on_each_member's_sign": {"agree": 3, "disagree": 0}, "on_each_pair's_order": {"agree": 3, "disagree": 0}, "mean_difference": 0.022, "mean_absolute_difference_as_percent_of_the_mean_size": 1.0, "mean_absolute_difference_in_changes_between_members_as_percent_of_their_mean_size": 1.4}, "PBEsol against r²SCAN+rVV10": {"on_each_member's_sign": {"agree": 3, "disagree": 0}, "on_each_pair's_order": {"agree": 3, "disagree": 0}, "mean_difference": 0.261, "mean_absolute_difference_as_percent_of_the_mean_size": 11.6, "mean_absolute_difference_in_changes_between_members_as_percent_of_their_mean_size": 3.1}, "LDA against r²SCAN+rVV10": {"on_each_member's_sign": {"agree": 3, "disagree": 0}, "on_each_pair's_order": {"agree": 3, "disagree": 0}, "mean_difference": 0.0443, "mean_absolute_difference_as_percent_of_the_mean_size": 2.0, "mean_absolute_difference_in_changes_between_members_as_percent_of_their_mean_size": 9.2}, "one-shot HSE06 against r²SCAN+rVV10": {"on_each_member's_sign": {"agree": 3, "disagree": 0}, "on_each_pair's_order": {"agree": 3, "disagree": 0}, "mean_difference": 0.181, "mean_absolute_difference_as_percent_of_the_mean_size": 8.0, "mean_absolute_difference_in_changes_between_members_as_percent_of_their_mean_size": 1.9}}}, {"quantity": "the mean surface energy of its two faces, against free NH3 and H2O at 0 K, in J/m²", "methods_and_checks": ["Single points, in VASP unless another code is named, on r²SCAN+rVV10 structures that the learned potential PET-MAD searched, at 0 K with static nuclei. One-shot HSE06 is HSE06's energy and levels on r²SCAN+rVV10's orbitals, without self-consistency. It hasn't been checked against measurements. A search with twice the effort, from another seed, found a lower form, by over 0.02 J/m², in 3 of 34 films with an ending or moved ions that keep their phase. The largest gain was 0.09 J/m², or 8% of their mean surface energy. The records give the forms so found, but a film with no such start may have missed as much."], "members": [{"member": "2 × (O replaced by NH) on each face", "note": "A film that we count as having left this phase is 0.08 J/m² lower in r²SCAN+rVV10. The bare film that its change counts from is only metastable, 0.09 J/m² over one that has left the phase, in r²SCAN+rVV10.", "r²SCAN+rVV10": 2.244, "r²SCAN": 2.025, "PBEsol": 1.883, "LDA": 2.123, "one-shot HSE06": 1.848}, {"member": "4 × (O replaced by NH) on each face", "note": "A film that we count as having left this phase is 0.10 J/m² lower in r²SCAN+rVV10. Any faces with which it leaves its phase are passed over, so its faces needn't be those that it has at other thicknesses. The bare film that its change counts from is only metastable, 0.09 J/m² over one that has left the phase, in r²SCAN+rVV10.", "r²SCAN+rVV10": 3.146, "r²SCAN": 2.952, "PBEsol": 2.726, "LDA": 2.971, "one-shot HSE06": 2.715}, {"member": "1 × (3 O replaced by 2 N) on each face", "note": "A film that we count as having left this phase is 0.12 J/m² lower in r²SCAN+rVV10. Any faces with which it leaves its phase are passed over, so its faces needn't be those that it has at other thicknesses. The bare film that its change counts from is only metastable, 0.09 J/m² over one that has left the phase, in r²SCAN+rVV10.", "r²SCAN+rVV10": 3.417, "r²SCAN": 3.118, "PBEsol": 2.879, "LDA": 3.287, "one-shot HSE06": 2.828}], "agreement": {"margin": 0.02, "all methods": {"on_each_member's_sign": {"agree": 3, "disagree": 0}, "on_each_pair's_order": {"agree": 3, "disagree": 0}}, "r²SCAN against r²SCAN+rVV10": {"on_each_member's_sign": {"agree": 3, "disagree": 0}, "on_each_pair's_order": {"agree": 3, "disagree": 0}, "mean_difference": -0.237, "mean_absolute_difference_as_percent_of_the_mean_size": 8.1, "mean_absolute_difference_in_changes_between_members_as_percent_of_their_mean_size": 9.0}, "PBEsol against r²SCAN+rVV10": {"on_each_member's_sign": {"agree": 3, "disagree": 0}, "on_each_pair's_order": {"agree": 3, "disagree": 0}, "mean_difference": -0.44, "mean_absolute_difference_as_percent_of_the_mean_size": 15.0, "mean_absolute_difference_in_changes_between_members_as_percent_of_their_mean_size": 15.1}, "LDA against r²SCAN+rVV10": {"on_each_member's_sign": {"agree": 3, "disagree": 0}, "on_each_pair's_order": {"agree": 3, "disagree": 0}, "mean_difference": -0.142, "mean_absolute_difference_as_percent_of_the_mean_size": 4.8, "mean_absolute_difference_in_changes_between_members_as_percent_of_their_mean_size": 4.6}, "one-shot HSE06 against r²SCAN+rVV10": {"on_each_member's_sign": {"agree": 3, "disagree": 0}, "on_each_pair's_order": {"agree": 3, "disagree": 0}, "mean_difference": -0.472, "mean_absolute_difference_as_percent_of_the_mean_size": 16.1, "mean_absolute_difference_in_changes_between_members_as_percent_of_their_mean_size": 16.5}}}, {"quantity": "the film's energy over the compound's usual crystal, against free NH3 and H2O at 0 K, in meV per cation", "methods_and_checks": ["Single points, in VASP unless another code is named, on r²SCAN+rVV10 structures that the learned potential PET-MAD searched, at 0 K with static nuclei. One-shot HSE06 is HSE06's energy and levels on r²SCAN+rVV10's orbitals, without self-consistency. It hasn't been checked against measurements. A search with twice the effort, from another seed, found a lower form, by over 0.02 J/m², in 3 of 34 films with an ending or moved ions that keep their phase. The largest gain was 0.09 J/m², or 8% of their mean surface energy. The records give the forms so found, but a film with no such start may have missed as much."], "members": [{"member": "2 × (O replaced by NH) on each face", "note": "A film that we count as having left this phase is 0.08 J/m² lower in r²SCAN+rVV10. The bare film that its change counts from is only metastable, 0.09 J/m² over one that has left the phase, in r²SCAN+rVV10.", "r²SCAN+rVV10": 753.9, "r²SCAN": 712.4, "PBEsol": 660.3, "LDA": 707.0, "one-shot HSE06": 671.2}, {"member": "4 × (O replaced by NH) on each face", "note": "A film that we count as having left this phase is 0.10 J/m² lower in r²SCAN+rVV10. Any faces with which it leaves its phase are passed over, so its faces needn't be those that it has at other thicknesses. The bare film that its change counts from is only metastable, 0.09 J/m² over one that has left the phase, in r²SCAN+rVV10.", "r²SCAN+rVV10": 1005.5, "r²SCAN": 971.2, "PBEsol": 895.5, "LDA": 943.5, "one-shot HSE06": 913.1}, {"member": "1 × (3 O replaced by 2 N) on each face", "note": "A film that we count as having left this phase is 0.12 J/m² lower in r²SCAN+rVV10. Any faces with which it leaves its phase are passed over, so its faces needn't be those that it has at other thicknesses. The bare film that its change counts from is only metastable, 0.09 J/m² over one that has left the phase, in r²SCAN+rVV10.", "r²SCAN+rVV10": 1081.2, "r²SCAN": 1017.6, "PBEsol": 938.0, "LDA": 1031.8, "one-shot HSE06": 944.4}], "agreement": {"margin": 3.0, "all methods": {"on_each_member's_sign": {"agree": 3, "disagree": 0}, "on_each_pair's_order": {"agree": 3, "disagree": 0}}, "r²SCAN against r²SCAN+rVV10": {"on_each_member's_sign": {"agree": 3, "disagree": 0}, "on_each_pair's_order": {"agree": 3, "disagree": 0}, "mean_difference": -46.5, "mean_absolute_difference_as_percent_of_the_mean_size": 4.9, "mean_absolute_difference_in_changes_between_members_as_percent_of_their_mean_size": 9.0}, "PBEsol against r²SCAN+rVV10": {"on_each_member's_sign": {"agree": 3, "disagree": 0}, "on_each_pair's_order": {"agree": 3, "disagree": 0}, "mean_difference": -116.0, "mean_absolute_difference_as_percent_of_the_mean_size": 12.2, "mean_absolute_difference_in_changes_between_members_as_percent_of_their_mean_size": 15.2}, "LDA against r²SCAN+rVV10": {"on_each_member's_sign": {"agree": 3, "disagree": 0}, "on_each_pair's_order": {"agree": 3, "disagree": 0}, "mean_difference": -52.8, "mean_absolute_difference_as_percent_of_the_mean_size": 5.6, "mean_absolute_difference_in_changes_between_members_as_percent_of_their_mean_size": 4.6}, "one-shot HSE06 against r²SCAN+rVV10": {"on_each_member's_sign": {"agree": 3, "disagree": 0}, "on_each_pair's_order": {"agree": 3, "disagree": 0}, "mean_difference": -104.0, "mean_absolute_difference_as_percent_of_the_mean_size": 11.0, "mean_absolute_difference_in_changes_between_members_as_percent_of_their_mean_size": 16.5}}}, {"quantity": "the energy of the change from the bare film, against free NH3 and H2O at 0 K, in eV for each (O replaced by NH)", "methods_and_checks": ["Single points, in VASP unless another code is named, on r²SCAN+rVV10 structures that the learned potential PET-MAD searched, at 0 K with static nuclei. One-shot HSE06 is HSE06's energy and levels on r²SCAN+rVV10's orbitals, without self-consistency. It hasn't been checked against measurements. A search with twice the effort, from another seed, found a lower form, by over 0.02 J/m², in 3 of 34 films with an ending or moved ions that keep their phase. The largest gain was 0.09 J/m², or 8% of their mean surface energy. The records give the forms so found, but a film with no such start may have missed as much."], "members": [{"member": "2 × (O replaced by NH) on each face", "note": "A film that we count as having left this phase is 0.08 J/m² lower in r²SCAN+rVV10. The bare film that its change counts from is only metastable, 0.09 J/m² over one that has left the phase, in r²SCAN+rVV10.", "r²SCAN+rVV10": 0.959, "r²SCAN": 0.989, "PBEsol": 0.895, "LDA": 0.901, "one-shot HSE06": 0.901}, {"member": "4 × (O replaced by NH) on each face", "note": "A film that we count as having left this phase is 0.10 J/m² lower in r²SCAN+rVV10. Any faces with which it leaves its phase are passed over, so its faces needn't be those that it has at other thicknesses. The bare film that its change counts from is only metastable, 0.09 J/m² over one that has left the phase, in r²SCAN+rVV10.", "r²SCAN+rVV10": 1.108, "r²SCAN": 1.141, "PBEsol": 1.036, "LDA": 1.042, "one-shot HSE06": 1.055}], "agreement": {"margin": 0.03, "all methods": {"on_each_member's_sign": {"agree": 2, "disagree": 0}, "on_each_pair's_order": {"agree": 1, "disagree": 0}}, "r²SCAN against r²SCAN+rVV10": {"on_each_member's_sign": {"agree": 2, "disagree": 0}, "on_each_pair's_order": {"agree": 1, "disagree": 0}, "mean_difference": 0.0315, "mean_absolute_difference_as_percent_of_the_mean_size": 3.0, "mean_absolute_difference_in_changes_between_members_as_percent_of_their_mean_size": 2.0}, "PBEsol against r²SCAN+rVV10": {"on_each_member's_sign": {"agree": 2, "disagree": 0}, "on_each_pair's_order": {"agree": 1, "disagree": 0}, "mean_difference": -0.068, "mean_absolute_difference_as_percent_of_the_mean_size": 6.6, "mean_absolute_difference_in_changes_between_members_as_percent_of_their_mean_size": 5.4}, "LDA against r²SCAN+rVV10": {"on_each_member's_sign": {"agree": 2, "disagree": 0}, "on_each_pair's_order": {"agree": 1, "disagree": 0}, "mean_difference": -0.062, "mean_absolute_difference_as_percent_of_the_mean_size": 6.0, "mean_absolute_difference_in_changes_between_members_as_percent_of_their_mean_size": 5.4}, "one-shot HSE06 against r²SCAN+rVV10": {"on_each_member's_sign": {"agree": 2, "disagree": 0}, "on_each_pair's_order": {"agree": 1, "disagree": 0}, "mean_difference": -0.0555, "mean_absolute_difference_as_percent_of_the_mean_size": 5.4, "mean_absolute_difference_in_changes_between_members_as_percent_of_their_mean_size": 3.4}}}, {"quantity": "the mean surface energy of its two faces, against free O2 at 0 K, in J/m²", "methods_and_checks": ["Single points, in VASP unless another code is named, on r²SCAN+rVV10 structures that the learned potential PET-MAD searched, at 0 K with static nuclei. One-shot HSE06 is HSE06's energy and levels on r²SCAN+rVV10's orbitals, without self-consistency. It hasn't been checked against measurements. A search with twice the effort, from another seed, found a lower form, by over 0.02 J/m², in 3 of 34 films with an ending or moved ions that keep their phase. The largest gain was 0.09 J/m², or 8% of their mean surface energy. The records give the forms so found, but a film with no such start may have missed as much."], "members": [{"member": "1 × (O added as a peroxide) on each face", "note": "The bare film that its change counts from is only metastable, 0.09 J/m² over one that has left the phase, in r²SCAN+rVV10.", "r²SCAN+rVV10": 1.491, "r²SCAN": 1.281, "PBEsol": 1.161, "LDA": 1.282, "one-shot HSE06": 1.193}, {"member": "4 × (O added as a peroxide) on each face", "note": "A film that we count as having left this phase is 0.17 J/m² lower in r²SCAN+rVV10. Any faces with which it leaves its phase are passed over, so its faces needn't be those that it has at other thicknesses. The bare film that its change counts from is only metastable, 0.09 J/m² over one that has left the phase, in r²SCAN+rVV10.", "r²SCAN+rVV10": 2.308, "r²SCAN": 2.201, "PBEsol": 1.906, "LDA": 1.709, "one-shot HSE06": 2.284}], "agreement": {"margin": 0.02, "all methods": {"on_each_member's_sign": {"agree": 2, "disagree": 0}, "on_each_pair's_order": {"agree": 1, "disagree": 0}}, "r²SCAN against r²SCAN+rVV10": {"on_each_member's_sign": {"agree": 2, "disagree": 0}, "on_each_pair's_order": {"agree": 1, "disagree": 0}, "mean_difference": -0.158, "mean_absolute_difference_as_percent_of_the_mean_size": 8.3, "mean_absolute_difference_in_changes_between_members_as_percent_of_their_mean_size": 12.6}, "PBEsol against r²SCAN+rVV10": {"on_each_member's_sign": {"agree": 2, "disagree": 0}, "on_each_pair's_order": {"agree": 1, "disagree": 0}, "mean_difference": -0.366, "mean_absolute_difference_as_percent_of_the_mean_size": 19.3, "mean_absolute_difference_in_changes_between_members_as_percent_of_their_mean_size": 8.8}, "LDA against r²SCAN+rVV10": {"on_each_member's_sign": {"agree": 2, "disagree": 0}, "on_each_pair's_order": {"agree": 1, "disagree": 0}, "mean_difference": -0.404, "mean_absolute_difference_as_percent_of_the_mean_size": 21.3, "mean_absolute_difference_in_changes_between_members_as_percent_of_their_mean_size": 47.7}, "one-shot HSE06 against r²SCAN+rVV10": {"on_each_member's_sign": {"agree": 2, "disagree": 0}, "on_each_pair's_order": {"agree": 1, "disagree": 0}, "mean_difference": -0.161, "mean_absolute_difference_as_percent_of_the_mean_size": 8.5, "mean_absolute_difference_in_changes_between_members_as_percent_of_their_mean_size": 33.5}}}, {"quantity": "the film's energy over the compound's usual crystal, against free O2 at 0 K, in meV per cation", "methods_and_checks": ["Single points, in VASP unless another code is named, on r²SCAN+rVV10 structures that the learned potential PET-MAD searched, at 0 K with static nuclei. One-shot HSE06 is HSE06's energy and levels on r²SCAN+rVV10's orbitals, without self-consistency. It hasn't been checked against measurements. A search with twice the effort, from another seed, found a lower form, by over 0.02 J/m², in 3 of 34 films with an ending or moved ions that keep their phase. The largest gain was 0.09 J/m², or 8% of their mean surface energy. The records give the forms so found, but a film with no such start may have missed as much."], "members": [{"member": "1 × (O added as a peroxide) on each face", "note": "The bare film that its change counts from is only metastable, 0.09 J/m² over one that has left the phase, in r²SCAN+rVV10.", "r²SCAN+rVV10": 543.7, "r²SCAN": 504.9, "PBEsol": 458.8, "LDA": 472.2, "one-shot HSE06": 488.4}, {"member": "4 × (O added as a peroxide) on each face", "note": "A film that we count as having left this phase is 0.17 J/m² lower in r²SCAN+rVV10. Any faces with which it leaves its phase are passed over, so its faces needn't be those that it has at other thicknesses. The bare film that its change counts from is only metastable, 0.09 J/m² over one that has left the phase, in r²SCAN+rVV10.", "r²SCAN+rVV10": 771.7, "r²SCAN": 761.6, "PBEsol": 666.6, "LDA": 591.3, "one-shot HSE06": 792.7}], "agreement": {"margin": 3.0, "all methods": {"on_each_member's_sign": {"agree": 2, "disagree": 0}, "on_each_pair's_order": {"agree": 1, "disagree": 0}}, "r²SCAN against r²SCAN+rVV10": {"on_each_member's_sign": {"agree": 2, "disagree": 0}, "on_each_pair's_order": {"agree": 1, "disagree": 0}, "mean_difference": -24.5, "mean_absolute_difference_as_percent_of_the_mean_size": 3.7, "mean_absolute_difference_in_changes_between_members_as_percent_of_their_mean_size": 12.6}, "PBEsol against r²SCAN+rVV10": {"on_each_member's_sign": {"agree": 2, "disagree": 0}, "on_each_pair's_order": {"agree": 1, "disagree": 0}, "mean_difference": -95.0, "mean_absolute_difference_as_percent_of_the_mean_size": 14.4, "mean_absolute_difference_in_changes_between_members_as_percent_of_their_mean_size": 8.9}, "LDA against r²SCAN+rVV10": {"on_each_member's_sign": {"agree": 2, "disagree": 0}, "on_each_pair's_order": {"agree": 1, "disagree": 0}, "mean_difference": -126.0, "mean_absolute_difference_as_percent_of_the_mean_size": 19.2, "mean_absolute_difference_in_changes_between_members_as_percent_of_their_mean_size": 47.8}, "one-shot HSE06 against r²SCAN+rVV10": {"on_each_member's_sign": {"agree": 2, "disagree": 0}, "on_each_pair's_order": {"agree": 1, "disagree": 0}, "mean_difference": -17.2, "mean_absolute_difference_as_percent_of_the_mean_size": 5.8, "mean_absolute_difference_in_changes_between_members_as_percent_of_their_mean_size": 33.5}}}, {"quantity": "the energy of the change from the bare film, against free O2 at 0 K, in eV for each (O added as a peroxide)", "methods_and_checks": ["Single points, in VASP unless another code is named, on r²SCAN+rVV10 structures that the learned potential PET-MAD searched, at 0 K with static nuclei. One-shot HSE06 is HSE06's energy and levels on r²SCAN+rVV10's orbitals, without self-consistency. It hasn't been checked against measurements. A search with twice the effort, from another seed, found a lower form, by over 0.02 J/m², in 3 of 34 films with an ending or moved ions that keep their phase. The largest gain was 0.09 J/m², or 8% of their mean surface energy. The records give the forms so found, but a film with no such start may have missed as much."], "members": [{"member": "1 × (O added as a peroxide) on each face", "note": "The bare film that its change counts from is only metastable, 0.09 J/m² over one that has left the phase, in r²SCAN+rVV10.", "r²SCAN+rVV10": -0.185, "r²SCAN": -0.097, "PBEsol": -0.225, "LDA": -0.545, "one-shot HSE06": -0.027}, {"member": "4 × (O added as a peroxide) on each face", "note": "A film that we count as having left this phase is 0.17 J/m² lower in r²SCAN+rVV10. Any faces with which it leaves its phase are passed over, so its faces needn't be those that it has at other thicknesses. The bare film that its change counts from is only metastable, 0.09 J/m² over one that has left the phase, in r²SCAN+rVV10.", "r²SCAN+rVV10": 0.524, "r²SCAN": 0.618, "PBEsol": 0.463, "LDA": 0.161, "one-shot HSE06": 0.754}], "agreement": {"margin": 0.03, "all methods": {"on_each_member's_sign": {"agree": 1, "disagree": 0, "too_close_to_tell": 1}, "on_each_pair's_order": {"agree": 1, "disagree": 0}}, "r²SCAN against r²SCAN+rVV10": {"on_each_member's_sign": {"agree": 2, "disagree": 0}, "on_each_pair's_order": {"agree": 1, "disagree": 0}, "mean_difference": 0.091, "mean_absolute_difference_as_percent_of_the_mean_size": 25.7, "mean_absolute_difference_in_changes_between_members_as_percent_of_their_mean_size": 0.8}, "PBEsol against r²SCAN+rVV10": {"on_each_member's_sign": {"agree": 2, "disagree": 0}, "on_each_pair's_order": {"agree": 1, "disagree": 0}, "mean_difference": -0.0505, "mean_absolute_difference_as_percent_of_the_mean_size": 14.2, "mean_absolute_difference_in_changes_between_members_as_percent_of_their_mean_size": 3.0}, "LDA against r²SCAN+rVV10": {"on_each_member's_sign": {"agree": 2, "disagree": 0}, "on_each_pair's_order": {"agree": 1, "disagree": 0}, "mean_difference": -0.362, "mean_absolute_difference_as_percent_of_the_mean_size": 102.0, "mean_absolute_difference_in_changes_between_members_as_percent_of_their_mean_size": 0.4}, "one-shot HSE06 against r²SCAN+rVV10": {"on_each_member's_sign": {"agree": 1, "disagree": 0, "too_close_to_tell": 1}, "on_each_pair's_order": {"agree": 1, "disagree": 0}, "mean_difference": 0.194, "mean_absolute_difference_as_percent_of_the_mean_size": 54.7, "mean_absolute_difference_in_changes_between_members_as_percent_of_their_mean_size": 10.2}}}]}